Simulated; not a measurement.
{"material": "Ir in Ni at 900 K", "family": "solutes at the grain boundaries of a chip's metals", "design": {"metal": "Ni", "solute": "Ir", "kelvin": 900}, "subject": "A solute's segregation to high-angle grain boundaries of a metal", "method": "The DFT code: r²SCAN with PAW at 420 eV and Gaussian smearing of 0.2 eV, extrapolated to none, with spin where the host is Ni, and a starting spin on solutes that may keep one. One solute lies in a cube of 108 atoms, or at one of three high-angle boundaries in a periodic bicrystal of 88 to 100. The learned potential PET-OMat (or PET-MAD, for O and F in Ni) picks up to four sites at each, and DFT relaxes them. The boundaries' widths, the harmonic vibrations and the thermal expansion come from such a potential. White and Coghlan's isotherm combines the sites. Each energy is corrected, from DFT's stress, for the strain that the cell would release if the grain could swell or the boundary widen. The boundary's stiffness is the potential's.", "check_against_measurements": {"summary": "Fourteen pairs, eleven in Cu or Ni and one each in Al, Pt and Nb, were compared with tracer diffusion, Auger spectra, microanalysis and boundary energies (among them Divinski and co-workers' on Ag, Bi, Ge and Ni in Cu), whose methods can differ by 0.3 eV, and by 0.9 for Fe in Cu. The change between two solutes, which was tested only in Cu and Ni, was 0.28 eV off, against 0.46 for predicting no change (in Cu alone, 0.27 against 0.34), with 17 of 18 large changes in the right direction, and our values were on average 0.2 eV too strong, and up to 0.5, or 0.7 for Co in Nb, a metal that isn't offered because one of our boundaries in it is unsound. The measured values were about 0.6 of ours, so the error grows with the strength, and none stronger than −1.1 eV was checked outside Fe. In Fe, which isn't offered, ten pairs did worse than predicting no change (0.55 against 0.35). Six more pairs, whose measurements are probably only bounds, came out 0.2 to 0.7 eV stronger than those, and nothing checks a solute in Ag, the deepest site or the added volume. The clean boundaries' energies, which the reports print, failed a check against hot metals (0.92 J/m² in Cu, against 0.63).", "properties": {"free energy of segregation to the boundaries": {"bar": "missed, with an error in a change of 0.28 eV on the fourteen pairs that we picked after seeing the measurements and before calculating, which is just at the bar and beats the 0.46 of predicting no change, and of 0.47 eV, with 12 of 18 large changes in the right direction, under the rules as first written, where predicting no change gives 0.39", "least_change_taken_as_resolved": "0.55 eV"}}, "failed": {"a clean boundary's energy": "an error in a change of 0.60 in the logarithm, against a bar of 0.30 and 0.50 for predicting no change"}}, "limits": "Three ordered boundaries stand for a polycrystal's. The sites fill independently, so solutes neither attract nor repel one another, beyond their own images 7 to 10 Å away. Whether the solute would dissolve or precipitate isn't tested. A site is set aside if the boundary rebuilds around it and stays so without the solute. In the small cell one grain can slide about 1 Å towards a solute. Such sites are kept, and their number is rough. A solute with no preference comes out near −0.05 eV, since the sites that are counted can make several monolayers. A solute with spin starts from one state in each cell, and no lower one is sought. In test cells of non-magnetic metals, of which only Cu's had a grain boundary, other starts lowered none by more than 0.13 eV, except Co in Au (0.7 eV).", "values": [{"property": "volume that one dissolved atom adds", "value": 4.855, "unit": "Å³"}, {"property": "free energy of segregation to the boundaries", "value": -0.205, "unit": "eV"}, {"property": "segregation energy at the deepest site that was calculated", "value": -0.434, "unit": "eV"}], "free_energy_of_segregation_eV_by_kelvin": {"400": -0.204, "500": -0.203, "600": -0.203, "700": -0.203, "800": -0.204, "900": -0.205}, "report": "Ni is fcc here, with a = 3.478 Å and a bulk modulus of 220 GPa, and is ferromagnetic, with 0.80 µB an atom.\nIn the grain, Ir (in place of one Ni, 12 neighbours at 2.50 Å and the next at 3.49, +0.6 µB) changes the volume by +4.86 Å³, or +46% of one Ni atom's. The learned potential PET-OMat relaxed that cell, and r²SCAN relaxed it further.\nThe energy to move one Ir from the grain to each site, without vibrations, so that a negative one attracts it. The learned potential PET-OMat picked and first relaxed these sites, and r²SCAN in the DFT code relaxed them further wherever its forces asked for that. A site's number names a place in that clean boundary, and is the same for every solute in this metal. Its count can take in other sites that are nearly alike.\n  Σ5(210) tilt, clean 1.42 J/m² at 0 K:\n    -0.43 eV, counted as 7.4 sites/nm² (in place of one Ni, 0.0 Å from site 3, 12 neighbours at 2.56–2.61 Å and the next at 3.48, +0.7 µB)\n    -0.15 eV, counted as 14.8 sites/nm² (in place of one Ni, 0.1 Å from site 2, 11 neighbours at 2.45–2.59 Å and the next at 3.18, +0.7 µB)\n    -0.06 eV, counted as 14.8 sites/nm² (in place of one Ni, 0.0 Å from site 4, with like sites only 2.48 Å apart, 12 neighbours at 2.43–2.59 Å and the next at 3.36, +0.7 µB)\n  Σ9(221) tilt, clean 1.30 J/m² at 0 K:\n    -0.23 eV, counted as 11.0 sites/nm² (in place of one Ni, 0.1 Å from site 3, with like sites only 2.46 Å apart, 12 neighbours at 2.45–2.86 Å and the next at 3.32, +0.7 µB)\n    -0.05 eV, counted as 11.0 sites/nm² (in place of one Ni, 0.2 Å from site 2, with like sites only 2.46 Å apart, 11 neighbours at 2.35–2.76 Å and the next at 3.30, +0.7 µB)\n    -0.04 eV, counted as 11.0 sites/nm² (in place of one Ni, 0.0 Å from site 6, with like sites only 2.45 Å apart, 12 neighbours at 2.48–2.54 Å and the next at 3.42, +0.7 µB)\n  Σ5(100) twist, clean 1.24 J/m² at 0 K:\n    -0.27 eV, counted as 6.6 sites/nm² (in place of one Ni, 0.0 Å from site 2, 12 neighbours at 2.55–2.57 Å and the next at 3.44, +0.7 µB)\n    -0.12 eV, counted as 26.4 sites/nm² (in place of one Ni, 0.1 Å from site 3, with like sites only 2.43 Å apart, 12 neighbours at 2.45–2.56 Å and the next at 3.44, +0.7 µB)\n    -0.07 eV, counted as 26.4 sites/nm² (in place of one Ni, 0.1 Å from site 1, with like sites only 2.27 Å apart, 11 neighbours at 2.34–2.89 Å and the next at 3.32, +0.7 µB)\n    Sites set aside, since the metal stayed rebuilt in the potential once the solute was gone: 1.\nTo the three boundaries together, at 900 K and a quarter of a monolayer, the free energy of segregation is -0.21 eV. It would be -0.25 without the vibrations and thermal expansion, which are the learned potential's, on the structures that it relaxed.", "cells": [{"cell": "clean grain", "dft_version": "0.2.0", "k_mesh": [6, 6, 6], "energy_eV": -631290.782181443, "stress_GPa": [[-0.0694, 0.0, 0.0], [0.0, -0.0694, -0.0], [0.0, -0.0, -0.0694]], "total_site_moment_bohr_magnetons": 86.29, "start_made_by": "the ideal lattice", "start_angstrom": {"symbols": ["Ni", "Ni", "Ni", "Ni", "Ni", "Ni", "Ni", "Ni", "Ni", "Ni", "Ni", "Ni", "Ni", "Ni", "Ni", "Ni", "Ni", "Ni", "Ni", "Ni", "Ni", "Ni", "Ni", "Ni", "Ni", "Ni", "Ni", "Ni", "Ni", "Ni", "Ni", "Ni", "Ni", "Ni", "Ni", "Ni", "Ni", "Ni", "Ni", "Ni", "Ni", "Ni", "Ni", "Ni", "Ni", "Ni", "Ni", "Ni", "Ni", "Ni", "Ni", "Ni", "Ni", "Ni", "Ni", "Ni", "Ni", "Ni", "Ni", "Ni", "Ni", "Ni", "Ni", "Ni", "Ni", "Ni", "Ni", "Ni", "Ni", "Ni", "Ni", "Ni", "Ni", "Ni", "Ni", "Ni", "Ni", "Ni", "Ni", "Ni", "Ni", "Ni", "Ni", "Ni", "Ni", "Ni", "Ni", "Ni", "Ni", "Ni", "Ni", "Ni", "Ni", "Ni", "Ni", "Ni", "Ni", "Ni", "Ni", "Ni", "Ni", "Ni", "Ni", "Ni", "Ni", "Ni", "Ni", "Ni"], "cell": [[10.4352, 0.0, 0.0], [0.0, 10.4352, 0.0], [0.0, 0.0, 10.4352]], "positions": [[0.0, 0.0, 0.0], [0.0, 1.7392, 1.7392], [1.7392, 0.0, 1.7392], [1.7392, 1.7392, 0.0], [0.0, 0.0, 3.4784], [0.0, 1.7392, 5.2176], [1.7392, 0.0, 5.2176], [1.7392, 1.7392, 3.4784], [0.0, 0.0, 6.9568], [0.0, 1.7392, 8.696], [1.7392, 0.0, 8.696], [1.7392, 1.7392, 6.9568], [0.0, 3.4784, 0.0], [0.0, 5.2176, 1.7392], [1.7392, 3.4784, 1.7392], [1.7392, 5.2176, 0.0], [0.0, 3.4784, 3.4784], [0.0, 5.2176, 5.2176], [1.7392, 3.4784, 5.2176], [1.7392, 5.2176, 3.4784], [0.0, 3.4784, 6.9568], [0.0, 5.2176, 8.696], [1.7392, 3.4784, 8.696], [1.7392, 5.2176, 6.9568], [0.0, 6.9568, 0.0], [0.0, 8.696, 1.7392], [1.7392, 6.9568, 1.7392], [1.7392, 8.696, 0.0], [0.0, 6.9568, 3.4784], [0.0, 8.696, 5.2176], [1.7392, 6.9568, 5.2176], [1.7392, 8.696, 3.4784], [0.0, 6.9568, 6.9568], [0.0, 8.696, 8.696], [1.7392, 6.9568, 8.696], [1.7392, 8.696, 6.9568], [3.4784, 0.0, 0.0], [3.4784, 1.7392, 1.7392], [5.2176, 0.0, 1.7392], [5.2176, 1.7392, 0.0], [3.4784, 0.0, 3.4784], [3.4784, 1.7392, 5.2176], [5.2176, 0.0, 5.2176], [5.2176, 1.7392, 3.4784], [3.4784, 0.0, 6.9568], [3.4784, 1.7392, 8.696], [5.2176, 0.0, 8.696], [5.2176, 1.7392, 6.9568], [3.4784, 3.4784, 0.0], [3.4784, 5.2176, 1.7392], [5.2176, 3.4784, 1.7392], [5.2176, 5.2176, 0.0], [3.4784, 3.4784, 3.4784], [3.4784, 5.2176, 5.2176], [5.2176, 3.4784, 5.2176], [5.2176, 5.2176, 3.4784], [3.4784, 3.4784, 6.9568], [3.4784, 5.2176, 8.696], [5.2176, 3.4784, 8.696], [5.2176, 5.2176, 6.9568], [3.4784, 6.9568, 0.0], [3.4784, 8.696, 1.7392], [5.2176, 6.9568, 1.7392], [5.2176, 8.696, 0.0], [3.4784, 6.9568, 3.4784], [3.4784, 8.696, 5.2176], [5.2176, 6.9568, 5.2176], [5.2176, 8.696, 3.4784], [3.4784, 6.9568, 6.9568], [3.4784, 8.696, 8.696], [5.2176, 6.9568, 8.696], [5.2176, 8.696, 6.9568], [6.9568, 0.0, 0.0], [6.9568, 1.7392, 1.7392], [8.696, 0.0, 1.7392], [8.696, 1.7392, 0.0], [6.9568, 0.0, 3.4784], [6.9568, 1.7392, 5.2176], [8.696, 0.0, 5.2176], [8.696, 1.7392, 3.4784], [6.9568, 0.0, 6.9568], [6.9568, 1.7392, 8.696], [8.696, 0.0, 8.696], [8.696, 1.7392, 6.9568], [6.9568, 3.4784, 0.0], [6.9568, 5.2176, 1.7392], [8.696, 3.4784, 1.7392], [8.696, 5.2176, 0.0], [6.9568, 3.4784, 3.4784], [6.9568, 5.2176, 5.2176], [8.696, 3.4784, 5.2176], [8.696, 5.2176, 3.4784], [6.9568, 3.4784, 6.9568], [6.9568, 5.2176, 8.696], [8.696, 3.4784, 8.696], [8.696, 5.2176, 6.9568], [6.9568, 6.9568, 0.0], [6.9568, 8.696, 1.7392], [8.696, 6.9568, 1.7392], [8.696, 8.696, 0.0], [6.9568, 6.9568, 3.4784], [6.9568, 8.696, 5.2176], [8.696, 6.9568, 5.2176], [8.696, 8.696, 3.4784], [6.9568, 6.9568, 6.9568], [6.9568, 8.696, 8.696], [8.696, 6.9568, 8.696], [8.696, 8.696, 6.9568]]}, "relaxed_by_dft_angstrom": {"symbols": ["Ni", "Ni", "Ni", "Ni", "Ni", "Ni", "Ni", "Ni", "Ni", "Ni", "Ni", "Ni", "Ni", "Ni", "Ni", "Ni", "Ni", "Ni", "Ni", "Ni", "Ni", "Ni", "Ni", "Ni", "Ni", "Ni", "Ni", "Ni", "Ni", "Ni", "Ni", "Ni", "Ni", "Ni", "Ni", "Ni", "Ni", "Ni", "Ni", "Ni", "Ni", "Ni", "Ni", "Ni", "Ni", "Ni", "Ni", "Ni", "Ni", "Ni", "Ni", "Ni", "Ni", "Ni", "Ni", "Ni", "Ni", "Ni", "Ni", "Ni", "Ni", "Ni", "Ni", "Ni", "Ni", "Ni", "Ni", "Ni", "Ni", "Ni", "Ni", "Ni", "Ni", "Ni", "Ni", "Ni", "Ni", "Ni", "Ni", "Ni", "Ni", "Ni", "Ni", "Ni", "Ni", "Ni", "Ni", "Ni", "Ni", "Ni", "Ni", "Ni", "Ni", "Ni", "Ni", "Ni", "Ni", "Ni", "Ni", "Ni", "Ni", "Ni", "Ni", "Ni", "Ni", "Ni", "Ni", "Ni"], "cell": [[10.4352, 0.0, 0.0], [0.0, 10.4352, 0.0], [0.0, 0.0, 10.4352]], "positions": [[-0.0, -0.0, -0.0], [-0.0, 1.7392, 1.7392], [1.7392, -0.0, 1.7392], [1.7392, 1.7392, -0.0], [-0.0, -0.0, 3.4784], [-0.0, 1.7392, 5.2176], [1.7392, -0.0, 5.2176], [1.7392, 1.7392, 3.4784], [-0.0, -0.0, 6.9568], [-0.0, 1.7392, 8.696], [1.7392, -0.0, 8.696], [1.7392, 1.7392, 6.9568], [-0.0, 3.4784, -0.0], [-0.0, 5.2176, 1.7392], [1.7392, 3.4784, 1.7392], [1.7392, 5.2176, -0.0], [-0.0, 3.4784, 3.4784], [-0.0, 5.2176, 5.2176], [1.7392, 3.4784, 5.2176], [1.7392, 5.2176, 3.4784], [-0.0, 3.4784, 6.9568], [-0.0, 5.2176, 8.696], [1.7392, 3.4784, 8.696], [1.7392, 5.2176, 6.9568], [-0.0, 6.9568, -0.0], [-0.0, 8.696, 1.7392], [1.7392, 6.9568, 1.7392], [1.7392, 8.696, -0.0], [-0.0, 6.9568, 3.4784], [-0.0, 8.696, 5.2176], [1.7392, 6.9568, 5.2176], [1.7392, 8.696, 3.4784], [-0.0, 6.9568, 6.9568], [-0.0, 8.696, 8.696], [1.7392, 6.9568, 8.696], [1.7392, 8.696, 6.9568], [3.4784, -0.0, -0.0], [3.4784, 1.7392, 1.7392], [5.2176, -0.0, 1.7392], [5.2176, 1.7392, -0.0], [3.4784, -0.0, 3.4784], [3.4784, 1.7392, 5.2176], [5.2176, -0.0, 5.2176], [5.2176, 1.7392, 3.4784], [3.4784, -0.0, 6.9568], [3.4784, 1.7392, 8.696], [5.2176, -0.0, 8.696], [5.2176, 1.7392, 6.9568], [3.4784, 3.4784, -0.0], [3.4784, 5.2176, 1.7392], [5.2176, 3.4784, 1.7392], [5.2176, 5.2176, -0.0], [3.4784, 3.4784, 3.4784], [3.4784, 5.2176, 5.2176], [5.2176, 3.4784, 5.2176], [5.2176, 5.2176, 3.4784], [3.4784, 3.4784, 6.9568], [3.4784, 5.2176, 8.696], [5.2176, 3.4784, 8.696], [5.2176, 5.2176, 6.9568], [3.4784, 6.9568, -0.0], [3.4784, 8.696, 1.7392], [5.2176, 6.9568, 1.7392], [5.2176, 8.696, -0.0], [3.4784, 6.9568, 3.4784], [3.4784, 8.696, 5.2176], [5.2176, 6.9568, 5.2176], [5.2176, 8.696, 3.4784], [3.4784, 6.9568, 6.9568], [3.4784, 8.696, 8.696], [5.2176, 6.9568, 8.696], [5.2176, 8.696, 6.9568], [6.9568, -0.0, -0.0], [6.9568, 1.7392, 1.7392], [8.696, -0.0, 1.7392], [8.696, 1.7392, -0.0], [6.9568, -0.0, 3.4784], [6.9568, 1.7392, 5.2176], [8.696, -0.0, 5.2176], [8.696, 1.7392, 3.4784], [6.9568, -0.0, 6.9568], [6.9568, 1.7392, 8.696], [8.696, -0.0, 8.696], [8.696, 1.7392, 6.9568], [6.9568, 3.4784, -0.0], [6.9568, 5.2176, 1.7392], [8.696, 3.4784, 1.7392], [8.696, 5.2176, -0.0], [6.9568, 3.4784, 3.4784], [6.9568, 5.2176, 5.2176], [8.696, 3.4784, 5.2176], [8.696, 5.2176, 3.4784], [6.9568, 3.4784, 6.9568], [6.9568, 5.2176, 8.696], [8.696, 3.4784, 8.696], [8.696, 5.2176, 6.9568], [6.9568, 6.9568, -0.0], [6.9568, 8.696, 1.7392], [8.696, 6.9568, 1.7392], [8.696, 8.696, -0.0], [6.9568, 6.9568, 3.4784], [6.9568, 8.696, 5.2176], [8.696, 6.9568, 5.2176], [8.696, 8.696, 3.4784], [6.9568, 6.9568, 6.9568], [6.9568, 8.696, 8.696], [8.696, 6.9568, 8.696], [8.696, 8.696, 6.9568]]}}, {"cell": "grain with one Ir", "site": "in place of one Ni, 12 neighbours at 2.50 Å and the next at 3.49, +0.6 µB", "energy_from_the_grain_eV": 0.0, "dft_version": "0.2.0", "k_mesh": [6, 6, 6], "energy_eV": -637394.1529265097, "stress_GPa": [[-1.0103, -0.0, -0.0], [-0.0, -1.0103, -0.0], [-0.0, -0.0, -1.0103]], "total_site_moment_bohr_magnetons": 86.01, "start_made_by": "relaxation in the learned potential PET-OMat", "start_angstrom": {"symbols": ["Ir", "Ni", "Ni", "Ni", "Ni", "Ni", "Ni", "Ni", "Ni", "Ni", "Ni", "Ni", "Ni", "Ni", "Ni", "Ni", "Ni", "Ni", "Ni", "Ni", "Ni", "Ni", "Ni", "Ni", "Ni", "Ni", "Ni", "Ni", "Ni", "Ni", "Ni", "Ni", "Ni", "Ni", "Ni", "Ni", "Ni", "Ni", "Ni", "Ni", "Ni", "Ni", "Ni", "Ni", "Ni", "Ni", "Ni", "Ni", "Ni", "Ni", "Ni", "Ni", "Ni", "Ni", "Ni", "Ni", "Ni", "Ni", "Ni", "Ni", "Ni", "Ni", "Ni", "Ni", "Ni", "Ni", "Ni", "Ni", "Ni", "Ni", "Ni", "Ni", "Ni", "Ni", "Ni", "Ni", "Ni", "Ni", "Ni", "Ni", "Ni", "Ni", "Ni", "Ni", "Ni", "Ni", "Ni", "Ni", "Ni", "Ni", "Ni", "Ni", "Ni", "Ni", "Ni", "Ni", "Ni", "Ni", "Ni", "Ni", "Ni", "Ni", "Ni", "Ni", "Ni", "Ni", "Ni", "Ni"], "cell": [[10.4352, 0.0, 0.0], [0.0, 10.4352, 0.0], [0.0, 0.0, 10.4352]], "positions": [[0.001142, 0.002503, 0.005775], [0.001142, 1.764164, 1.767436], [1.762802, 0.002503, 1.767436], [1.762802, 1.764164, 0.005775], [0.001142, 0.002503, 3.498084], [0.001142, 1.745052, 5.223375], [1.743691, 0.002503, 5.223375], [1.744502, 1.745863, 3.49079], [0.001142, 0.002503, 6.948666], [0.001142, 1.764164, 8.679314], [1.762802, 0.002503, 8.679314], [1.744502, 1.745863, 6.95596], [0.001142, 3.494812, 0.005775], [0.001142, 5.220103, 1.748325], [1.744502, 3.487518, 1.749135], [1.743691, 5.220103, 0.005775], [0.001142, 3.489831, 3.493103], [0.001142, 5.220103, 5.223375], [1.742299, 3.483094, 5.223375], [1.742299, 5.220103, 3.486366], [0.001142, 3.489831, 6.953647], [0.001142, 5.220103, 8.698426], [1.744502, 3.487518, 8.697615], [1.742299, 5.220103, 6.960384], [0.001142, 6.945394, 0.005775], [0.001142, 8.676042, 1.767436], [1.744502, 6.952688, 1.749135], [1.762802, 8.676042, 0.005775], [0.001142, 6.950375, 3.493103], [0.001142, 8.695154, 5.223375], [1.742299, 6.957112, 5.223375], [1.744502, 8.694343, 3.49079], [0.001142, 6.950375, 6.953647], [0.001142, 8.676042, 8.679314], [1.744502, 6.952688, 8.697615], [1.744502, 8.694343, 6.95596], [3.49345, 0.002503, 0.005775], [3.486157, 1.745863, 1.749135], [5.218742, 0.002503, 1.748325], [5.218742, 1.745052, 0.005775], [3.48847, 0.002503, 3.493103], [3.481732, 1.743661, 5.223375], [5.218742, 0.002503, 5.223375], [5.218742, 1.743661, 3.486366], [3.48847, 0.002503, 6.953647], [3.486157, 1.745863, 8.697615], [5.218742, 0.002503, 8.698426], [5.218742, 1.743661, 6.960384], [3.48847, 3.489831, 0.005775], [3.481732, 5.220103, 1.746933], [5.218742, 3.483094, 1.746933], [5.218742, 5.220103, 0.005775], [3.482181, 3.483543, 3.486815], [3.480807, 5.220103, 5.223375], [5.218742, 3.482169, 5.223375], [5.218742, 5.220103, 3.485441], [3.482181, 3.483543, 6.959936], [3.481732, 5.220103, 8.699817], [5.218742, 3.483094, 8.699817], [5.218742, 5.220103, 6.961309], [3.48847, 6.950375, 0.005775], [3.486157, 8.694343, 1.749135], [5.218742, 6.957112, 1.746933], [5.218742, 8.695154, 0.005775], [3.482181, 6.956664, 3.486815], [3.481732, 8.696545, 5.223375], [5.218742, 6.958037, 5.223375], [5.218742, 8.696545, 3.486366], [3.482181, 6.956664, 6.959936], [3.486157, 8.694343, 8.697615], [5.218742, 6.957112, 8.699817], [5.218742, 8.696545, 6.960384], [6.944033, 0.002503, 0.005775], [6.951326, 1.745863, 1.749135], [8.674681, 0.002503, 1.767436], [8.674681, 1.764164, 0.005775], [6.949013, 0.002503, 3.493103], [6.955751, 1.743661, 5.223375], [8.693792, 0.002503, 5.223375], [8.692982, 1.745863, 3.49079], [6.949013, 0.002503, 6.953647], [6.951326, 1.745863, 8.697615], [8.674681, 0.002503, 8.679314], [8.692982, 1.745863, 6.95596], [6.949013, 3.489831, 0.005775], [6.955751, 5.220103, 1.746933], [8.692982, 3.487518, 1.749135], [8.693792, 5.220103, 0.005775], [6.955302, 3.483543, 3.486815], [6.956676, 5.220103, 5.223375], [8.695184, 3.483094, 5.223375], [8.695184, 5.220103, 3.486366], [6.955302, 3.483543, 6.959936], [6.955751, 5.220103, 8.699817], [8.692982, 3.487518, 8.697615], [8.695184, 5.220103, 6.960384], [6.949013, 6.950375, 0.005775], [6.951326, 8.694343, 1.749135], [8.692982, 6.952688, 1.749135], [8.674681, 8.676042, 0.005775], [6.955302, 6.956664, 3.486815], [6.955751, 8.696545, 5.223375], [8.695184, 6.957112, 5.223375], [8.692982, 8.694343, 3.49079], [6.955302, 6.956664, 6.959936], [6.951326, 8.694343, 8.697615], [8.692982, 6.952688, 8.697615], [8.692982, 8.694343, 6.95596]]}, "relaxed_by_dft_angstrom": {"symbols": ["Ir", "Ni", "Ni", "Ni", "Ni", "Ni", "Ni", "Ni", "Ni", "Ni", "Ni", "Ni", "Ni", "Ni", "Ni", "Ni", "Ni", "Ni", "Ni", "Ni", "Ni", "Ni", "Ni", "Ni", "Ni", "Ni", "Ni", "Ni", "Ni", "Ni", "Ni", "Ni", "Ni", "Ni", "Ni", "Ni", "Ni", "Ni", "Ni", "Ni", "Ni", "Ni", "Ni", "Ni", "Ni", "Ni", "Ni", "Ni", "Ni", "Ni", "Ni", "Ni", "Ni", "Ni", "Ni", "Ni", "Ni", "Ni", "Ni", "Ni", "Ni", "Ni", "Ni", "Ni", "Ni", "Ni", "Ni", "Ni", "Ni", "Ni", "Ni", "Ni", "Ni", "Ni", "Ni", "Ni", "Ni", "Ni", "Ni", "Ni", "Ni", "Ni", "Ni", "Ni", "Ni", "Ni", "Ni", "Ni", "Ni", "Ni", "Ni", "Ni", "Ni", "Ni", "Ni", "Ni", "Ni", "Ni", "Ni", "Ni", "Ni", "Ni", "Ni", "Ni", "Ni", "Ni", "Ni", "Ni"], "cell": [[10.4352, 0.0, 0.0], [0.0, 10.4352, 0.0], [0.0, 0.0, 10.4352]], "positions": [[0.001142, 0.002503, 0.005775], [0.001142, 1.767612, 1.770884], [1.76625, 0.002503, 1.770884], [1.76625, 1.767612, 0.005775], [0.001142, 0.002503, 3.499557], [0.001142, 1.744977, 5.223375], [1.743616, 0.002503, 5.223375], [1.744244, 1.745606, 3.490324], [0.001142, 0.002503, 6.947193], [0.001142, 1.767612, 8.675866], [1.76625, 0.002503, 8.675866], [1.744244, 1.745606, 6.956427], [0.001142, 3.496285, 0.005775], [0.001142, 5.220103, 1.748249], [1.744244, 3.487052, 1.748878], [1.743616, 5.220103, 0.005775], [0.001142, 3.491497, 3.494769], [0.001142, 5.220103, 5.223375], [1.742725, 3.482851, 5.223375], [1.742725, 5.220103, 3.486123], [0.001142, 3.491497, 6.951981], [0.001142, 5.220103, 8.698501], [1.744244, 3.487052, 8.697872], [1.742725, 5.220103, 6.960627], [0.001142, 6.943921, 0.005775], [0.001142, 8.672594, 1.770884], [1.744244, 6.953154, 1.748878], [1.76625, 8.672594, 0.005775], [0.001142, 6.948709, 3.494769], [0.001142, 8.695229, 5.223375], [1.742725, 6.957355, 5.223375], [1.744244, 8.6946, 3.490324], [0.001142, 6.948709, 6.951981], [0.001142, 8.672594, 8.675866], [1.744244, 6.953154, 8.697872], [1.744244, 8.6946, 6.956427], [3.494924, 0.002503, 0.005775], [3.48569, 1.745606, 1.748878], [5.218742, 0.002503, 1.748249], [5.218742, 1.744977, 0.005775], [3.490136, 0.002503, 3.494769], [3.48149, 1.744086, 5.223375], [5.218742, 0.002503, 5.223375], [5.218742, 1.744086, 3.486123], [3.490136, 0.002503, 6.951981], [3.48569, 1.745606, 8.697872], [5.218742, 0.002503, 8.698501], [5.218742, 1.744086, 6.960627], [3.490136, 3.491497, 0.005775], [3.48149, 5.220103, 1.747358], [5.218742, 3.482851, 1.747358], [5.218742, 5.220103, 0.005775], [3.482313, 3.483674, 3.486946], [3.480866, 5.220103, 5.223375], [5.218742, 3.482227, 5.223375], [5.218742, 5.220103, 3.485499], [3.482313, 3.483674, 6.959804], [3.48149, 5.220103, 8.699392], [5.218742, 3.482851, 8.699392], [5.218742, 5.220103, 6.961251], [3.490136, 6.948709, 0.005775], [3.48569, 8.6946, 1.748878], [5.218742, 6.957355, 1.747358], [5.218742, 8.695229, 0.005775], [3.482313, 6.956532, 3.486946], [3.48149, 8.69612, 5.223375], [5.218742, 6.957979, 5.223375], [5.218742, 8.69612, 3.486123], [3.482313, 6.956532, 6.959804], [3.48569, 8.6946, 8.697872], [5.218742, 6.957355, 8.699392], [5.218742, 8.69612, 6.960627], [6.94256, 0.002503, 0.005775], [6.951793, 1.745606, 1.748878], [8.671233, 0.002503, 1.770884], [8.671233, 1.767612, 0.005775], [6.947348, 0.002503, 3.494769], [6.955994, 1.744086, 5.223375], [8.693868, 0.002503, 5.223375], [8.693239, 1.745606, 3.490324], [6.947348, 0.002503, 6.951981], [6.951793, 1.745606, 8.697872], [8.671233, 0.002503, 8.675866], [8.693239, 1.745606, 6.956427], [6.947348, 3.491497, 0.005775], [6.955994, 5.220103, 1.747358], [8.693239, 3.487052, 1.748878], [8.693868, 5.220103, 0.005775], [6.955171, 3.483674, 3.486946], [6.956618, 5.220103, 5.223375], [8.694759, 3.482851, 5.223375], [8.694759, 5.220103, 3.486123], [6.955171, 3.483674, 6.959804], [6.955994, 5.220103, 8.699392], [8.693239, 3.487052, 8.697872], [8.694759, 5.220103, 6.960627], [6.947348, 6.948709, 0.005775], [6.951793, 8.6946, 1.748878], [8.693239, 6.953154, 1.748878], [8.671233, 8.672594, 0.005775], [6.955171, 6.956532, 3.486946], [6.955994, 8.69612, 5.223375], [8.694759, 6.957355, 5.223375], [8.693239, 8.6946, 3.490324], [6.955171, 6.956532, 6.959804], [6.951793, 8.6946, 8.697872], [8.693239, 6.953154, 8.697872], [8.693239, 8.6946, 6.956427]]}}, {"cell": "clean Σ5(210) tilt boundary", "dft_version": "0.2.0", "k_mesh": [5, 4, 2], "energy_eV": -514375.4687607335, "stress_GPa": [[2.1371, 0.0001, -0.1348], [0.0001, 3.2277, -0.0637], [-0.1348, -0.0637, -0.5934]], "total_site_moment_bohr_magnetons": 72.12, "start_made_by": "relaxation in the learned potential PET-OMat", "start_angstrom": {"symbols": ["Ni", "Ni", "Ni", "Ni", "Ni", "Ni", "Ni", "Ni", "Ni", "Ni", "Ni", "Ni", "Ni", "Ni", "Ni", "Ni", "Ni", "Ni", "Ni", "Ni", "Ni", "Ni", "Ni", "Ni", "Ni", "Ni", "Ni", "Ni", "Ni", "Ni", "Ni", "Ni", "Ni", "Ni", "Ni", "Ni", "Ni", "Ni", "Ni", "Ni", "Ni", "Ni", "Ni", "Ni", "Ni", "Ni", "Ni", "Ni", "Ni", "Ni", "Ni", "Ni", "Ni", "Ni", "Ni", "Ni", "Ni", "Ni", "Ni", "Ni", "Ni", "Ni", "Ni", "Ni", "Ni", "Ni", "Ni", "Ni", "Ni", "Ni", "Ni", "Ni", "Ni", "Ni", "Ni", "Ni", "Ni", "Ni", "Ni", "Ni", "Ni", "Ni", "Ni", "Ni", "Ni", "Ni", "Ni", "Ni"], "cell": [[6.9568, 0.0, 0.0], [0.0, 7.777939, -0.0], [-0.028987, 1.490772, 17.769768]], "positions": [[1.725689, 1.976491, 14.00694], [3.465594, 3.524766, 14.529342], [1.725414, 5.067471, 15.390601], [1.724205, 2.766764, 16.230009], [3.46329, 4.294978, 16.908952], [6.940482, 1.99427, 17.748361], [1.750888, 2.046204, 0.839851], [3.490792, 3.594479, 1.362253], [3.485547, 1.214253, 2.464736], [1.741833, 2.018969, 4.109696], [1.741341, 7.460923, 3.548519], [6.948535, 8.245686, 12.904457], [1.735941, 1.999016, 11.820674], [3.474649, 3.552001, 11.259497], [3.475516, 1.204352, 10.425096], [1.737266, 2.798121, 9.601908], [1.737673, 8.230225, 8.861344], [3.477462, 2.002513, 8.084547], [1.73902, 3.568457, 7.284646], [1.739609, 1.229714, 6.507849], [3.479215, 2.772849, 5.767285], [3.480165, 0.477648, 4.944097], [3.464889, 5.86546, 14.00694], [5.204794, 7.413736, 14.529342], [3.464614, 8.956441, 15.390601], [3.463405, 6.655733, 16.230009], [5.20249, 8.183947, 16.908952], [1.722882, 5.88324, 17.748361], [3.490088, 5.935173, 0.839851], [5.229992, 7.483448, 1.362253], [5.224747, 5.103223, 2.464736], [3.481033, 5.907939, 4.109696], [3.480541, 3.571954, 3.548519], [1.730935, 4.356716, 12.904457], [3.475141, 5.887986, 11.820674], [5.213849, 7.44097, 11.259497], [5.214716, 5.093322, 10.425096], [3.476466, 6.68709, 9.601908], [3.476873, 4.341256, 8.861344], [5.216662, 5.891482, 8.084547], [3.47822, 7.457426, 7.284646], [3.478809, 5.118683, 6.507849], [5.218415, 6.661819, 5.767285], [5.219365, 4.366617, 4.944097], [5.204089, 1.976491, 14.00694], [6.943994, 3.524766, 14.529342], [5.203814, 5.067471, 15.390601], [5.202605, 2.766764, 16.230009], [6.94169, 4.294978, 16.908952], [3.462082, 1.99427, 17.748361], [5.229288, 2.046204, 0.839851], [6.969192, 3.594479, 1.362253], [6.963947, 1.214253, 2.464736], [5.220233, 2.018969, 4.109696], [5.219741, 7.460923, 3.548519], [3.470135, 8.245686, 12.904457], [5.214341, 1.999016, 11.820674], [6.953049, 3.552001, 11.259497], [6.953916, 1.204352, 10.425096], [5.215666, 2.798121, 9.601908], [5.216073, 8.230225, 8.861344], [6.955862, 2.002513, 8.084547], [5.21742, 3.568457, 7.284646], [5.218009, 1.229714, 6.507849], [6.957615, 2.772849, 5.767285], [6.958565, 0.477648, 4.944097], [6.943289, 5.86546, 14.00694], [1.726394, 7.413736, 14.529342], [6.943014, 8.956441, 15.390601], [6.941805, 6.655733, 16.230009], [1.72409, 8.183947, 16.908952], [5.201282, 5.88324, 17.748361], [6.968488, 5.935173, 0.839851], [1.751592, 7.483448, 1.362253], [1.746347, 5.103223, 2.464736], [6.959433, 5.907939, 4.109696], [6.958941, 3.571954, 3.548519], [5.209335, 4.356716, 12.904457], [6.953541, 5.887986, 11.820674], [1.735449, 7.44097, 11.259497], [1.736316, 5.093322, 10.425096], [6.954866, 6.68709, 9.601908], [6.955273, 4.341256, 8.861344], [1.738262, 5.891482, 8.084547], [6.95662, 7.457426, 7.284646], [6.957209, 5.118683, 6.507849], [1.740015, 6.661819, 5.767285], [1.740965, 4.366617, 4.944097]]}, "relaxed_by_dft_angstrom": {"symbols": ["Ni", "Ni", "Ni", "Ni", "Ni", "Ni", "Ni", "Ni", "Ni", "Ni", "Ni", "Ni", "Ni", "Ni", "Ni", "Ni", "Ni", "Ni", "Ni", "Ni", "Ni", "Ni", "Ni", "Ni", "Ni", "Ni", "Ni", "Ni", "Ni", "Ni", "Ni", "Ni", "Ni", "Ni", "Ni", "Ni", "Ni", "Ni", "Ni", "Ni", "Ni", "Ni", "Ni", "Ni", "Ni", "Ni", "Ni", "Ni", "Ni", "Ni", "Ni", "Ni", "Ni", "Ni", "Ni", "Ni", "Ni", "Ni", "Ni", "Ni", "Ni", "Ni", "Ni", "Ni", "Ni", "Ni", "Ni", "Ni", "Ni", "Ni", "Ni", "Ni", "Ni", "Ni", "Ni", "Ni", "Ni", "Ni", "Ni", "Ni", "Ni", "Ni", "Ni", "Ni", "Ni", "Ni", "Ni", "Ni"], "cell": [[6.9568, 0.0, 0.0], [0.0, 7.777939, 0.0], [-0.028987, 1.490772, 17.769768]], "positions": [[1.725985, 1.972552, 14.000252], [3.465675, 3.532944, 14.53777], [1.725301, 5.07047, 15.395501], [1.724402, 2.764962, 16.223142], [3.463093, 4.296779, 16.915819], [6.940594, 1.991271, 17.74346], [1.750807, 2.038026, 0.831423], [3.490496, 3.598417, 1.368941], [3.485881, 1.221099, 2.466996], [1.742325, 2.009432, 4.12137], [1.741879, 7.462393, 3.549347], [6.948201, 8.238841, 12.902197], [1.735403, 1.997546, 11.819846], [3.474157, 3.561537, 11.247823], [3.475233, 1.210341, 10.416541], [1.736974, 2.797215, 9.600503], [1.737571, 8.229402, 8.856808], [3.477402, 2.004237, 8.085435], [1.739079, 3.566733, 7.283758], [1.739711, 1.230537, 6.512385], [3.479508, 2.773755, 5.76869], [3.480449, 0.471659, 4.952652], [3.465185, 5.861522, 14.000252], [5.204875, 7.421913, 14.53777], [3.464501, 8.95944, 15.395501], [3.463602, 6.653932, 16.223142], [5.202293, 8.185749, 16.915819], [1.722994, 5.880241, 17.74346], [3.490007, 5.926995, 0.831423], [5.229696, 7.487387, 1.368941], [5.225081, 5.110068, 2.466996], [3.481525, 5.898402, 4.12137], [3.481079, 3.573424, 3.549347], [1.730601, 4.349871, 12.902197], [3.474603, 5.886515, 11.819846], [5.213357, 7.450507, 11.247823], [5.214433, 5.09931, 10.416541], [3.476174, 6.686184, 9.600503], [3.476771, 4.340433, 8.856808], [5.216602, 5.893207, 8.085435], [3.478279, 7.455702, 7.283758], [3.478911, 5.119506, 6.512385], [5.218708, 6.662724, 5.76869], [5.219649, 4.360629, 4.952652], [5.204385, 1.972552, 14.000252], [6.944075, 3.532944, 14.53777], [5.203701, 5.07047, 15.395501], [5.202802, 2.764962, 16.223142], [6.941493, 4.296779, 16.915819], [3.462194, 1.991271, 17.74346], [5.229207, 2.038026, 0.831423], [6.968896, 3.598417, 1.368941], [6.964281, 1.221099, 2.466996], [5.220725, 2.009432, 4.12137], [5.220279, 7.462393, 3.549347], [3.469801, 8.238841, 12.902197], [5.213803, 1.997546, 11.819846], [6.952557, 3.561537, 11.247823], [6.953633, 1.210341, 10.416541], [5.215374, 2.797215, 9.600503], [5.215971, 8.229402, 8.856808], [6.955802, 2.004237, 8.085435], [5.217479, 3.566733, 7.283758], [5.218111, 1.230537, 6.512385], [6.957908, 2.773755, 5.76869], [6.958849, 0.471659, 4.952652], [6.943585, 5.861522, 14.000252], [1.726475, 7.421913, 14.53777], [6.942901, 8.95944, 15.395501], [6.942002, 6.653932, 16.223142], [1.723893, 8.185749, 16.915819], [5.201394, 5.880241, 17.74346], [6.968407, 5.926995, 0.831423], [1.751296, 7.487387, 1.368941], [1.746681, 5.110068, 2.466996], [6.959925, 5.898402, 4.12137], [6.959479, 3.573424, 3.549347], [5.209001, 4.349871, 12.902197], [6.953003, 5.886515, 11.819846], [1.734957, 7.450507, 11.247823], [1.736033, 5.09931, 10.416541], [6.954574, 6.686184, 9.600503], [6.955171, 4.340433, 8.856808], [1.738202, 5.893207, 8.085435], [6.956679, 7.455702, 7.283758], [6.957311, 5.119506, 6.512385], [1.740308, 6.662724, 5.76869], [1.741249, 4.360629, 4.952652]]}}, {"cell": "Σ5(210) tilt boundary with one Ir", "site": "in place of one Ni, 0.0 Å from site 3, 12 neighbours at 2.56–2.61 Å and the next at 3.48, +0.7 µB", "energy_from_the_grain_eV": -0.434, "dft_version": "0.2.0", "k_mesh": [5, 4, 2], "energy_eV": -520479.2813961957, "stress_GPa": [[1.4609, 0.0001, -0.1443], [0.0001, 2.6984, -0.0864], [-0.1443, -0.0864, -1.3787]], "total_site_moment_bohr_magnetons": 72.09, "start_made_by": "relaxation in the learned potential PET-OMat", "start_angstrom": {"symbols": ["Ni", "Ni", "Ni", "Ni", "Ni", "Ni", "Ni", "Ni", "Ni", "Ni", "Ni", "Ni", "Ni", "Ni", "Ni", "Ni", "Ni", "Ni", "Ni", "Ni", "Ni", "Ni", "Ni", "Ni", "Ni", "Ni", "Ni", "Ni", "Ni", "Ni", "Ni", "Ni", "Ni", "Ni", "Ni", "Ni", "Ni", "Ni", "Ni", "Ni", "Ni", "Ni", "Ni", "Ni", "Ni", "Ni", "Ni", "Ni", "Ni", "Ni", "Ni", "Ni", "Ni", "Ni", "Ni", "Ir", "Ni", "Ni", "Ni", "Ni", "Ni", "Ni", "Ni", "Ni", "Ni", "Ni", "Ni", "Ni", "Ni", "Ni", "Ni", "Ni", "Ni", "Ni", "Ni", "Ni", "Ni", "Ni", "Ni", "Ni", "Ni", "Ni", "Ni", "Ni", "Ni", "Ni", "Ni", "Ni"], "cell": [[6.9568, 0.0, 0.0], [0.0, 7.777939, 0.0], [-0.028987, 1.490772, 17.769768]], "positions": [[1.714343, 1.992533, 14.016474], [3.466357, 3.547302, 14.551516], [1.72874, 5.080421, 15.411549], [1.726266, 2.775461, 16.238432], [3.464051, 4.304642, 16.929473], [6.94141, 2.004796, 17.762292], [1.752321, 2.04845, 0.846224], [3.490601, 3.608437, 1.378636], [3.485151, 1.225787, 2.479316], [1.740886, 2.008639, 4.124663], [1.740836, 7.459973, 3.556913], [6.949569, 8.237507, 12.908454], [1.721973, 2.005783, 11.814079], [3.474134, 3.563379, 11.247349], [3.474785, 1.201411, 10.407789], [1.737565, 2.794189, 9.597125], [1.736897, 8.225053, 8.846331], [3.477046, 2.000566, 8.080346], [1.73954, 3.562058, 7.282786], [1.739576, 1.228182, 6.510045], [3.479094, 2.77173, 5.767612], [3.479731, 0.470304, 4.954855], [3.465354, 5.882075, 14.014534], [5.233546, 7.430328, 14.576339], [3.465259, 8.962368, 15.415567], [3.464527, 6.658259, 16.25085], [5.203392, 8.194645, 16.938661], [1.725131, 5.888595, 17.760366], [3.490652, 5.938486, 0.852228], [5.229252, 7.500699, 1.381116], [5.225533, 5.111849, 2.476953], [3.481133, 5.897207, 4.124741], [3.479953, 3.571515, 3.554989], [1.729072, 4.349083, 12.907981], [3.473933, 5.890062, 11.815523], [5.237139, 7.447169, 11.225917], [5.211903, 5.096803, 10.411647], [3.475786, 6.676381, 9.586174], [3.476485, 4.334309, 8.854438], [5.214511, 5.886388, 8.080282], [3.477813, 7.452535, 7.279589], [3.478545, 5.11536, 6.511427], [5.218496, 6.659295, 5.770674], [5.219166, 4.358986, 4.955153], [5.217487, 1.993245, 14.01691], [6.94478, 3.551407, 14.55975], [5.201618, 5.080453, 15.411287], [5.202755, 2.775494, 16.238725], [6.942261, 4.305501, 16.928751], [3.46296, 2.002412, 17.759079], [5.228586, 2.048431, 0.846552], [6.9694, 3.608461, 1.377472], [6.964708, 1.224394, 2.476459], [5.220949, 2.008702, 4.124217], [5.219263, 7.460496, 3.556929], [3.468603, 8.235039, 12.909735], [5.225393, 2.004948, 11.814778], [6.952104, 3.5686, 11.238885], [6.953137, 1.212971, 10.400324], [5.213747, 2.794291, 9.59767], [5.215798, 8.22484, 8.846832], [6.955282, 2.002149, 8.079102], [5.216038, 3.562118, 7.28297], [5.217336, 1.228018, 6.509992], [6.957353, 2.771566, 5.769698], [6.958395, 0.470007, 4.955329], [6.944136, 5.865792, 14.008952], [1.69952, 7.430088, 14.576929], [6.943657, 8.976047, 15.424804], [6.942679, 6.657513, 16.246993], [1.724369, 8.194552, 16.938646], [5.200871, 5.888293, 17.76045], [6.968653, 5.93804, 0.848648], [1.752421, 7.500541, 1.380928], [1.745848, 5.1124, 2.477449], [6.959211, 5.897306, 4.125447], [6.958519, 3.572156, 3.554755], [5.210935, 4.34883, 12.907907], [6.952654, 5.880123, 11.821131], [1.710382, 7.446777, 11.223668], [1.738098, 5.095984, 10.411686], [6.953766, 6.675989, 9.588883], [6.95478, 4.335272, 8.854663], [1.739234, 5.886197, 8.080368], [6.956138, 7.451765, 7.281928], [6.956743, 5.115603, 6.512769], [1.739583, 6.65929, 5.770796], [1.74062, 4.359248, 4.955205]]}, "relaxed_by_dft_angstrom": {"symbols": ["Ni", "Ni", "Ni", "Ni", "Ni", "Ni", "Ni", "Ni", "Ni", "Ni", "Ni", "Ni", "Ni", "Ni", "Ni", "Ni", "Ni", "Ni", "Ni", "Ni", "Ni", "Ni", "Ni", "Ni", "Ni", "Ni", "Ni", "Ni", "Ni", "Ni", "Ni", "Ni", "Ni", "Ni", "Ni", "Ni", "Ni", "Ni", "Ni", "Ni", "Ni", "Ni", "Ni", "Ni", "Ni", "Ni", "Ni", "Ni", "Ni", "Ni", "Ni", "Ni", "Ni", "Ni", "Ni", "Ir", "Ni", "Ni", "Ni", "Ni", "Ni", "Ni", "Ni", "Ni", "Ni", "Ni", "Ni", "Ni", "Ni", "Ni", "Ni", "Ni", "Ni", "Ni", "Ni", "Ni", "Ni", "Ni", "Ni", "Ni", "Ni", "Ni", "Ni", "Ni", "Ni", "Ni", "Ni", "Ni"], "cell": [[6.9568, 0.0, 0.0], [0.0, 7.777939, 0.0], [-0.028987, 1.490772, 17.769768]], "positions": [[1.706204, 1.991729, 14.019573], [3.466117, 3.541614, 14.549224], [1.728285, 5.077849, 15.410033], [1.72686, 2.774926, 16.240721], [3.463582, 4.304168, 16.92808], [6.941044, 2.004131, 17.764107], [1.752904, 2.047145, 0.848093], [3.490965, 3.606204, 1.378852], [3.485956, 1.226293, 2.478853], [1.741094, 2.013193, 4.123194], [1.741353, 7.464568, 3.557014], [6.948186, 8.233156, 12.908207], [1.713365, 2.006258, 11.814755], [3.473752, 3.55809, 11.248383], [3.47464, 1.201519, 10.412949], [1.739018, 2.79436, 9.597294], [1.738353, 8.227567, 8.846402], [3.476898, 2.002788, 8.079215], [1.739318, 3.564076, 7.282334], [1.739547, 1.229665, 6.509494], [3.479151, 2.774511, 5.766791], [3.480109, 0.473955, 4.954199], [3.465736, 5.877611, 14.014666], [5.236451, 7.425499, 14.582703], [3.465153, 8.961984, 15.41186], [3.464039, 6.655605, 16.249101], [5.201574, 8.195149, 16.938287], [1.724939, 5.887208, 17.76039], [3.490361, 5.937143, 0.851688], [5.229185, 7.497339, 1.381329], [5.225116, 5.111578, 2.476665], [3.481257, 5.901949, 4.122588], [3.480801, 3.575009, 3.55562], [1.729143, 4.345755, 12.907971], [3.474055, 5.886103, 11.816448], [5.240003, 7.444108, 11.218877], [5.211803, 5.094583, 10.412984], [3.47572, 6.675414, 9.589104], [3.476258, 4.335766, 8.854667], [5.214146, 5.887967, 8.080472], [3.47779, 7.45413, 7.280286], [3.478481, 5.117481, 6.510159], [5.218549, 6.661605, 5.769844], [5.219582, 4.362734, 4.953853], [5.225826, 1.992332, 14.01997], [6.944726, 3.550276, 14.560061], [5.20181, 5.07776, 15.410108], [5.201378, 2.77499, 16.240926], [6.942062, 4.305348, 16.929282], [3.462624, 2.001598, 17.760308], [5.227864, 2.047158, 0.848087], [6.969295, 3.604815, 1.378401], [6.96434, 1.225366, 2.475399], [5.221502, 2.013188, 4.123283], [5.220163, 7.464524, 3.557014], [3.469942, 8.238666, 12.91059], [5.23419, 2.005712, 11.815142], [6.951987, 3.568471, 11.236691], [6.952923, 1.210748, 10.398466], [5.212266, 2.794285, 9.597451], [5.21409, 8.227595, 8.846394], [6.955337, 2.003871, 8.079177], [5.216334, 3.564029, 7.282382], [5.217446, 1.229669, 6.509519], [6.957537, 2.77403, 5.769878], [6.958501, 0.473713, 4.954855], [6.94417, 5.863676, 14.00928], [1.696275, 7.425607, 14.58191], [6.943629, 8.972804, 15.428341], [6.9427, 6.657216, 16.25072], [1.725777, 8.195184, 16.938212], [5.200388, 5.887239, 17.760336], [6.968819, 5.935166, 0.850434], [1.752655, 7.497333, 1.381328], [1.746789, 5.111476, 2.476685], [6.95969, 5.90151, 4.122908], [6.959182, 3.575897, 3.55546], [5.210567, 4.34573, 12.907929], [6.952417, 5.87948, 11.821378], [1.706998, 7.444059, 11.218348], [1.737564, 5.094573, 10.412966], [6.95386, 6.676269, 9.585707], [6.95464, 4.336874, 8.852832], [1.739662, 5.887997, 8.080538], [6.956222, 7.452999, 7.280886], [6.956905, 5.117346, 6.511291], [1.739662, 6.661588, 5.769826], [1.740663, 4.362698, 4.95383]]}}, {"cell": "Σ5(210) tilt boundary with one Ir", "site": "in place of one Ni, 0.1 Å from site 2, 11 neighbours at 2.45–2.59 Å and the next at 3.18, +0.7 µB", "energy_from_the_grain_eV": -0.151, "dft_version": "0.2.0", "k_mesh": [5, 4, 2], "energy_eV": -520479.00259023614, "stress_GPa": [[1.2079, -0.0006, -0.1395], [-0.0006, 2.23, -0.1898], [-0.1395, -0.1898, -1.0869]], "total_site_moment_bohr_magnetons": 72.1, "start_made_by": "relaxation in the learned potential PET-OMat", "start_angstrom": {"symbols": ["Ni", "Ni", "Ni", "Ni", "Ni", "Ni", "Ni", "Ni", "Ni", "Ni", "Ni", "Ni", "Ni", "Ni", "Ni", "Ni", "Ni", "Ni", "Ni", "Ni", "Ni", "Ni", "Ni", "Ni", "Ni", "Ni", "Ni", "Ni", "Ni", "Ni", "Ni", "Ir", "Ni", "Ni", "Ni", "Ni", "Ni", "Ni", "Ni", "Ni", "Ni", "Ni", "Ni", "Ni", "Ni", "Ni", "Ni", "Ni", "Ni", "Ni", "Ni", "Ni", "Ni", "Ni", "Ni", "Ni", "Ni", "Ni", "Ni", "Ni", "Ni", "Ni", "Ni", "Ni", "Ni", "Ni", "Ni", "Ni", "Ni", "Ni", "Ni", "Ni", "Ni", "Ni", "Ni", "Ni", "Ni", "Ni", "Ni", "Ni", "Ni", "Ni", "Ni", "Ni", "Ni", "Ni", "Ni", "Ni"], "cell": [[6.9568, 0.0, 0.0], [0.0, 7.777939, 0.0], [-0.028987, 1.490772, 17.769768]], "positions": [[1.724381, 1.97052, 14.004703], [3.465502, 3.5318, 14.535248], [1.725824, 5.06968, 15.395968], [1.726439, 2.763772, 16.221394], [3.462592, 4.295605, 16.911641], [6.940653, 1.995928, 17.734801], [1.759053, 2.036342, 0.821514], [3.490167, 3.59304, 1.365167], [3.486534, 1.20423, 2.461261], [1.730385, 2.010524, 4.144866], [1.687543, 7.498833, 3.542598], [6.947941, 8.24122, 12.909383], [1.735303, 2.002456, 11.828028], [3.474387, 3.566584, 11.260719], [3.476025, 1.215823, 10.431092], [1.738363, 2.806045, 9.613513], [1.740211, 8.236853, 8.876389], [3.477619, 2.013045, 8.10605], [1.740198, 3.57459, 7.300439], [1.745215, 1.237392, 6.537574], [3.479367, 2.776202, 5.794537], [3.480746, 0.492414, 4.956139], [3.464705, 5.863016, 14.00718], [5.204837, 7.420327, 14.539935], [3.46375, 8.956755, 15.396271], [3.463169, 6.655176, 16.232371], [5.198932, 8.184325, 16.9161], [1.723794, 5.878548, 17.741824], [3.489377, 5.928965, 0.867832], [5.242847, 7.492796, 1.362268], [5.266539, 5.09353, 2.449896], [3.480751, 5.909597, 4.052419], [3.480529, 3.514824, 3.547657], [1.730432, 4.353355, 12.908375], [3.474856, 5.890748, 11.828834], [5.214133, 7.454815, 11.260979], [5.213419, 5.106105, 10.42474], [3.476678, 6.692141, 9.612947], [3.477131, 4.350435, 8.86468], [5.215651, 5.902809, 8.094618], [3.478712, 7.467276, 7.301516], [3.478989, 5.13371, 6.505219], [5.229587, 6.677121, 5.779998], [5.233853, 4.343113, 4.967692], [5.204169, 1.969719, 14.00494], [6.943453, 3.531023, 14.537026], [5.202145, 5.069758, 15.396679], [5.200374, 2.763936, 16.221198], [6.941547, 4.296407, 16.909393], [3.461854, 1.984764, 17.742324], [5.220248, 2.03663, 0.820416], [6.967896, 3.584215, 1.358858], [6.96349, 1.259387, 2.457185], [5.232197, 2.010522, 4.144798], [5.274219, 7.498018, 3.542483], [3.469939, 8.241702, 12.910311], [5.214834, 2.003329, 11.828135], [6.953299, 3.567029, 11.257726], [6.954199, 1.215927, 10.428707], [5.214649, 2.806019, 9.613397], [5.214224, 8.23712, 8.876383], [6.956162, 2.011514, 8.102225], [5.216749, 3.574308, 7.300085], [5.212951, 1.237787, 6.537531], [6.958169, 2.77719, 5.79225], [6.958727, 0.486951, 4.990297], [6.942521, 5.859511, 14.003969], [1.725948, 7.420275, 14.539448], [6.942613, 8.957545, 15.398351], [6.941998, 6.653032, 16.22053], [1.726597, 8.18432, 16.916484], [5.200144, 5.878828, 17.741591], [6.967709, 5.922537, 0.812446], [1.736878, 7.492316, 1.362986], [1.70455, 5.092616, 2.448751], [6.960484, 5.892584, 4.141447], [6.958969, 3.561924, 3.551034], [5.209247, 4.353464, 12.908206], [6.953417, 5.890181, 11.826307], [1.735147, 7.45475, 11.260746], [1.738275, 5.106459, 10.424374], [6.954766, 6.692384, 9.611664], [6.955448, 4.347707, 8.872065], [1.739909, 5.903027, 8.094643], [6.956896, 7.466509, 7.308345], [6.957374, 5.125354, 6.53165], [1.729906, 6.67698, 5.779982], [1.726814, 4.34241, 4.968116]]}, "relaxed_by_dft_angstrom": {"symbols": ["Ni", "Ni", "Ni", "Ni", "Ni", "Ni", "Ni", "Ni", "Ni", "Ni", "Ni", "Ni", "Ni", "Ni", "Ni", "Ni", "Ni", "Ni", "Ni", "Ni", "Ni", "Ni", "Ni", "Ni", "Ni", "Ni", "Ni", "Ni", "Ni", "Ni", "Ni", "Ir", "Ni", "Ni", "Ni", "Ni", "Ni", "Ni", "Ni", "Ni", "Ni", "Ni", "Ni", "Ni", "Ni", "Ni", "Ni", "Ni", "Ni", "Ni", "Ni", "Ni", "Ni", "Ni", "Ni", "Ni", "Ni", "Ni", "Ni", "Ni", "Ni", "Ni", "Ni", "Ni", "Ni", "Ni", "Ni", "Ni", "Ni", "Ni", "Ni", "Ni", "Ni", "Ni", "Ni", "Ni", "Ni", "Ni", "Ni", "Ni", "Ni", "Ni", "Ni", "Ni", "Ni", "Ni", "Ni", "Ni"], "cell": [[6.9568, 0.0, 0.0], [0.0, 7.777939, 0.0], [-0.028987, 1.490772, 17.769768]], "positions": [[1.725688, 1.970449, 14.006405], [3.465438, 3.530944, 14.536447], [1.725746, 5.068041, 15.396111], [1.725372, 2.761545, 16.223592], [3.46276, 4.293299, 16.91245], [6.940354, 1.990097, 17.739456], [1.755836, 2.032288, 0.822052], [3.490327, 3.582638, 1.367733], [3.486126, 1.20404, 2.457495], [1.728617, 2.017627, 4.140682], [1.685073, 7.509065, 3.547201], [6.948141, 8.240783, 12.910094], [1.734469, 2.002747, 11.828911], [3.474248, 3.565203, 11.263346], [3.475317, 1.215151, 10.431648], [1.739072, 2.806753, 9.61331], [1.738913, 8.238126, 8.875836], [3.477564, 2.015065, 8.105229], [1.741627, 3.576924, 7.299979], [1.745355, 1.239777, 6.535099], [3.479585, 2.776911, 5.792748], [3.480609, 0.502204, 4.957328], [3.464881, 5.862719, 14.008176], [5.204854, 7.419279, 14.53938], [3.464223, 8.955439, 15.39622], [3.463143, 6.652518, 16.233343], [5.19796, 8.182356, 16.916415], [1.723406, 5.875504, 17.743066], [3.489507, 5.921865, 0.866495], [5.239354, 7.484543, 1.366713], [5.269631, 5.085964, 2.437877], [3.48195, 5.921223, 4.041828], [3.480957, 3.512976, 3.548097], [1.730906, 4.35411, 12.907519], [3.474719, 5.890666, 11.829227], [5.21398, 7.453667, 11.261066], [5.213002, 5.105403, 10.425276], [3.476275, 6.692674, 9.613006], [3.476935, 4.352106, 8.865409], [5.214065, 5.902759, 8.094183], [3.478396, 7.470579, 7.302831], [3.47926, 5.136369, 6.49769], [5.233589, 6.681521, 5.782621], [5.235684, 4.344698, 4.969215], [5.204214, 1.970481, 14.006387], [6.943904, 3.529929, 14.535502], [5.202687, 5.068053, 15.396008], [5.201147, 2.761529, 16.223531], [6.941163, 4.292806, 16.90808], [3.461767, 1.983234, 17.743851], [5.223408, 2.03212, 0.821704], [6.96796, 3.580176, 1.358782], [6.963803, 1.253355, 2.457013], [5.234314, 2.017759, 4.140475], [5.277518, 7.509394, 3.547107], [3.469695, 8.241595, 12.909628], [5.214962, 2.002665, 11.828902], [6.952614, 3.56616, 11.258349], [6.953756, 1.216009, 10.429305], [5.213548, 2.806728, 9.613339], [5.214896, 8.238083, 8.87583], [6.955939, 2.013888, 8.101849], [5.215261, 3.576925, 7.299964], [5.212806, 1.239817, 6.535084], [6.958074, 2.7785, 5.792089], [6.95901, 0.489799, 4.991845], [6.943402, 5.85968, 14.005467], [1.726055, 7.419317, 14.539556], [6.942629, 8.956156, 15.399081], [6.941676, 6.651868, 16.222539], [1.727557, 8.182313, 16.916629], [5.200109, 5.875643, 17.742761], [6.968022, 5.919047, 0.815783], [1.740947, 7.484571, 1.367135], [1.701549, 5.084756, 2.437517], [6.959931, 5.897576, 4.1383], [6.959843, 3.573729, 3.553233], [5.208585, 4.354087, 12.907624], [6.9531, 5.890973, 11.827142], [1.734471, 7.453669, 11.261107], [1.737713, 5.105378, 10.425288], [6.954752, 6.691649, 9.611066], [6.955317, 4.34785, 8.872604], [1.741102, 5.902735, 8.094095], [6.956948, 7.468944, 7.310176], [6.957504, 5.126618, 6.529639], [1.726147, 6.681309, 5.782312], [1.725497, 4.344865, 4.969373]]}}, {"cell": "Σ5(210) tilt boundary with one Ir", "site": "in place of one Ni, 0.0 Å from site 4, with like sites only 2.48 Å apart, 12 neighbours at 2.43–2.59 Å and the next at 3.36, +0.7 µB", "energy_from_the_grain_eV": -0.057, "dft_version": "0.2.0", "k_mesh": [5, 4, 2], "energy_eV": -520478.9021121398, "stress_GPa": [[1.0507, -0.0007, -0.1333], [-0.0007, 2.2421, -0.0562], [-0.1333, -0.0562, -1.4804]], "total_site_moment_bohr_magnetons": 71.85, "start_made_by": "relaxation in the learned potential PET-OMat", "start_angstrom": {"symbols": ["Ni", "Ni", "Ir", "Ni", "Ni", "Ni", "Ni", "Ni", "Ni", "Ni", "Ni", "Ni", "Ni", "Ni", "Ni", "Ni", "Ni", "Ni", "Ni", "Ni", "Ni", "Ni", "Ni", "Ni", "Ni", "Ni", "Ni", "Ni", "Ni", "Ni", "Ni", "Ni", "Ni", "Ni", "Ni", "Ni", "Ni", "Ni", "Ni", "Ni", "Ni", "Ni", "Ni", "Ni", "Ni", "Ni", "Ni", "Ni", "Ni", "Ni", "Ni", "Ni", "Ni", "Ni", "Ni", "Ni", "Ni", "Ni", "Ni", "Ni", "Ni", "Ni", "Ni", "Ni", "Ni", "Ni", "Ni", "Ni", "Ni", "Ni", "Ni", "Ni", "Ni", "Ni", "Ni", "Ni", "Ni", "Ni", "Ni", "Ni", "Ni", "Ni", "Ni", "Ni", "Ni", "Ni", "Ni", "Ni"], "cell": [[6.9568, 0.0, 0.0], [0.0, 7.777939, 0.0], [-0.028987, 1.490772, 17.769768]], "positions": [[1.725639, 2.007257, 14.003071], [3.499199, 3.535769, 14.526751], [1.724497, 5.084744, 15.36079], [1.724481, 2.755901, 16.253667], [3.482957, 4.292306, 16.947362], [6.94103, 1.995501, 17.767449], [1.75061, 2.038139, 0.873326], [3.493262, 3.601923, 1.389083], [3.483412, 1.216791, 2.488293], [1.741783, 2.010114, 4.131942], [1.741375, 7.462464, 3.56062], [6.943802, 8.24809, 12.899299], [1.735472, 1.989931, 11.822708], [3.47102, 3.555206, 11.241308], [3.47557, 1.205787, 10.416668], [1.736966, 2.79122, 9.601967], [1.737575, 8.226991, 8.857089], [3.4776, 2.000503, 8.089053], [1.738881, 3.563428, 7.288635], [1.739498, 1.229337, 6.517862], [3.479429, 2.772054, 5.777355], [3.479617, 0.472219, 4.961563], [3.538297, 5.907062, 13.96621], [5.204599, 7.465751, 14.582459], [3.45825, 8.976165, 15.408877], [3.478082, 6.673046, 16.236282], [5.202392, 8.203513, 16.943447], [1.723162, 5.88237, 17.768268], [3.490862, 5.930506, 0.847156], [5.229547, 7.489983, 1.388663], [5.224648, 5.112559, 2.484966], [3.48105, 5.89915, 4.131207], [3.479314, 3.574037, 3.563953], [1.73122, 4.366727, 12.879708], [3.473858, 5.878579, 11.793461], [5.213744, 7.446051, 11.246349], [5.214638, 5.094206, 10.403425], [3.475782, 6.685486, 9.593018], [3.476771, 4.336288, 8.854389], [5.216649, 5.89106, 8.084083], [3.47827, 7.454631, 7.28535], [3.478798, 5.117856, 6.516504], [5.218453, 6.661374, 5.776042], [5.219228, 4.360434, 4.961785], [5.204426, 1.964871, 13.997641], [6.910864, 3.535684, 14.526365], [5.204241, 5.07833, 15.418589], [5.203255, 2.762017, 16.23331], [6.922346, 4.291961, 16.948099], [3.462521, 1.995979, 17.767298], [5.229473, 2.037485, 0.866138], [6.965881, 3.60229, 1.389501], [6.966296, 1.216025, 2.488347], [5.220397, 2.01073, 4.129617], [5.219212, 7.462886, 3.564815], [3.474725, 8.247424, 12.899265], [5.213511, 1.99451, 11.818074], [6.956083, 3.555151, 11.241429], [6.953825, 1.205844, 10.416687], [5.215278, 2.792355, 9.601353], [5.216047, 8.226906, 8.85763], [6.955418, 2.000574, 8.089178], [5.217329, 3.563874, 7.287741], [5.217928, 1.229199, 6.517055], [6.95745, 2.771943, 5.777434], [6.959075, 0.472077, 4.961329], [6.869458, 5.908046, 13.965384], [1.72675, 7.454176, 14.515434], [6.949285, 8.975879, 15.409006], [6.928331, 6.67305, 16.236342], [1.724323, 8.187821, 16.930213], [5.20174, 5.889432, 17.766229], [6.967745, 5.930687, 0.84743], [1.7515, 7.484516, 1.382535], [1.746486, 5.112929, 2.486333], [6.959514, 5.899421, 4.130942], [6.959512, 3.574277, 3.564208], [5.208718, 4.340098, 12.87861], [6.953712, 5.878388, 11.793648], [1.735064, 7.447235, 11.246507], [1.736332, 5.095986, 10.401566], [6.954993, 6.685408, 9.593144], [6.955218, 4.336267, 8.854458], [1.738111, 5.891438, 8.082153], [6.956494, 7.454716, 7.285371], [6.957026, 5.117874, 6.516315], [1.740083, 6.66202, 5.774318], [1.740959, 4.360062, 4.96337]]}, "relaxed_by_dft_angstrom": {"symbols": ["Ni", "Ni", "Ir", "Ni", "Ni", "Ni", "Ni", "Ni", "Ni", "Ni", "Ni", "Ni", "Ni", "Ni", "Ni", "Ni", "Ni", "Ni", "Ni", "Ni", "Ni", "Ni", "Ni", "Ni", "Ni", "Ni", "Ni", "Ni", "Ni", "Ni", "Ni", "Ni", "Ni", "Ni", "Ni", "Ni", "Ni", "Ni", "Ni", "Ni", "Ni", "Ni", "Ni", "Ni", "Ni", "Ni", "Ni", "Ni", "Ni", "Ni", "Ni", "Ni", "Ni", "Ni", "Ni", "Ni", "Ni", "Ni", "Ni", "Ni", "Ni", "Ni", "Ni", "Ni", "Ni", "Ni", "Ni", "Ni", "Ni", "Ni", "Ni", "Ni", "Ni", "Ni", "Ni", "Ni", "Ni", "Ni", "Ni", "Ni", "Ni", "Ni", "Ni", "Ni", "Ni", "Ni", "Ni", "Ni"], "cell": [[6.9568, 0.0, 0.0], [0.0, 7.777939, 0.0], [-0.028987, 1.490772, 17.769768]], "positions": [[1.725936, 2.01123, 14.001996], [3.505178, 3.531597, 14.520066], [1.725063, 5.082746, 15.35914], [1.724112, 2.752141, 16.253372], [3.484868, 4.290978, 16.951238], [6.940189, 1.995441, 17.765444], [1.750571, 2.035488, 0.875547], [3.493389, 3.601541, 1.388912], [3.485181, 1.215024, 2.486887], [1.742266, 2.010954, 4.128846], [1.741773, 7.462046, 3.561214], [6.944778, 8.248762, 12.899939], [1.735468, 1.989894, 11.821768], [3.471723, 3.553966, 11.241705], [3.47564, 1.204637, 10.417339], [1.736926, 2.79095, 9.601196], [1.737562, 8.226915, 8.857444], [3.477454, 2.000501, 8.088623], [1.739039, 3.563606, 7.28845], [1.739659, 1.229085, 6.516665], [3.479721, 2.772037, 5.77685], [3.479917, 0.472833, 4.960459], [3.539724, 5.912519, 13.968519], [5.204369, 7.462084, 14.576797], [3.457333, 8.975322, 15.406637], [3.480304, 6.678224, 16.241254], [5.202212, 8.206475, 16.941464], [1.722898, 5.884148, 17.77353], [3.491368, 5.930508, 0.849612], [5.229632, 7.48898, 1.388317], [5.224964, 5.110959, 2.485799], [3.48153, 5.900025, 4.130697], [3.479919, 3.574138, 3.563934], [1.731481, 4.369124, 12.871228], [3.47623, 5.878341, 11.795859], [5.213485, 7.445364, 11.247146], [5.2146, 5.092659, 10.404162], [3.475025, 6.684378, 9.593974], [3.476612, 4.336233, 8.855221], [5.2166, 5.891051, 8.084595], [3.478231, 7.454657, 7.285383], [3.478959, 5.117501, 6.516194], [5.218634, 6.661232, 5.776723], [5.219549, 4.361174, 4.960709], [5.204212, 1.964389, 13.997272], [6.904327, 3.531304, 14.520055], [5.203594, 5.079911, 15.41731], [5.202731, 2.765841, 16.232362], [6.919587, 4.291051, 16.95117], [3.462325, 1.995441, 17.765459], [5.22912, 2.034846, 0.869448], [6.965785, 3.601593, 1.388864], [6.964773, 1.215259, 2.486887], [5.220628, 2.010836, 4.128438], [5.220264, 7.461926, 3.565574], [3.473451, 8.248031, 12.899922], [5.213776, 1.996791, 11.817468], [6.955202, 3.554066, 11.24211], [6.953293, 1.204715, 10.417346], [5.215452, 2.791369, 9.600582], [5.215986, 8.226112, 8.85842], [6.955697, 2.000485, 8.088579], [5.217425, 3.564058, 7.288088], [5.218051, 1.228873, 6.516895], [6.957531, 2.772054, 5.776869], [6.95922, 0.472874, 4.960494], [6.868306, 5.91307, 13.96824], [1.726666, 7.456726, 14.509044], [6.949831, 8.975097, 15.406512], [6.925117, 6.678114, 16.241222], [1.723796, 8.189461, 16.929721], [5.201274, 5.886825, 17.765126], [6.966887, 5.930449, 0.849503], [1.751172, 7.482342, 1.383137], [1.746442, 5.112099, 2.489507], [6.959781, 5.899997, 4.13076], [6.960441, 3.574157, 3.563937], [5.208581, 4.347669, 12.883871], [6.95176, 5.878486, 11.796222], [1.735045, 7.445884, 11.249242], [1.736034, 5.093936, 10.404798], [6.955832, 6.684359, 9.594062], [6.955347, 4.336224, 8.855238], [1.738202, 5.891588, 8.082828], [6.956654, 7.454627, 7.2854], [6.957154, 5.1175, 6.516215], [1.740253, 6.661941, 5.773817], [1.741147, 4.360504, 4.963005]]}}, {"cell": "clean Σ9(221) tilt boundary", "dft_version": "0.2.0", "k_mesh": [5, 5, 2], "energy_eV": -561138.5082560682, "stress_GPa": [[1.4584, -0.0, 0.0], [-0.0, -0.1694, -0.0], [0.0, -0.0, -0.5328]], "total_site_moment_bohr_magnetons": 76.3, "start_made_by": "relaxation in the learned potential PET-OMat", "start_angstrom": {"symbols": ["Ni", "Ni", "Ni", "Ni", "Ni", "Ni", "Ni", "Ni", "Ni", "Ni", "Ni", "Ni", "Ni", "Ni", "Ni", "Ni", "Ni", "Ni", "Ni", "Ni", "Ni", "Ni", "Ni", "Ni", "Ni", "Ni", "Ni", "Ni", "Ni", "Ni", "Ni", "Ni", "Ni", "Ni", "Ni", "Ni", "Ni", "Ni", "Ni", "Ni", "Ni", "Ni", "Ni", "Ni", "Ni", "Ni", "Ni", "Ni", "Ni", "Ni", "Ni", "Ni", "Ni", "Ni", "Ni", "Ni", "Ni", "Ni", "Ni", "Ni", "Ni", "Ni", "Ni", "Ni", "Ni", "Ni", "Ni", "Ni", "Ni", "Ni", "Ni", "Ni", "Ni", "Ni", "Ni", "Ni", "Ni", "Ni", "Ni", "Ni", "Ni", "Ni", "Ni", "Ni", "Ni", "Ni", "Ni", "Ni", "Ni", "Ni", "Ni", "Ni", "Ni", "Ni", "Ni", "Ni"], "cell": [[7.378801, -0.0, -0.0], [0.0, 7.378801, -0.0], [0.0, 0.0, 19.057389]], "positions": [[3.07473, 4.954453, 14.376013], [4.304531, 1.265053, 15.427289], [3.07473, 3.251976, 15.909833], [4.304531, 5.379614, 16.408877], [3.07473, 7.372618, 17.054974], [4.304531, 2.057032, 17.678856], [3.07473, 4.133414, 18.191449], [4.304531, 6.157367, 18.790021], [0.61513, 0.814702, 0.331964], [1.84493, 2.904012, 0.885254], [0.61513, 4.940148, 1.484586], [1.84493, 6.964101, 2.083158], [0.61513, 1.661682, 2.595752], [1.84493, 3.724896, 3.219634], [0.61513, 5.717901, 3.86573], [1.84493, 0.466738, 4.364774], [1.84493, 6.941376, 13.893469], [3.07473, 1.690213, 13.394425], [1.84493, 3.683218, 12.748328], [3.07473, 5.746432, 12.124446], [1.84493, 0.444014, 11.611853], [3.07473, 2.467966, 11.013281], [1.84493, 4.504102, 10.413949], [3.07473, 6.593412, 9.860659], [1.84493, 1.250748, 9.261327], [3.07473, 3.2747, 8.662755], [1.84493, 5.351082, 8.150161], [3.07473, 0.035496, 7.526279], [1.84493, 2.0285, 6.880183], [3.07473, 4.156139, 6.381139], [1.84493, 6.143061, 5.898594], [3.07473, 2.453661, 4.847318], [5.534331, 4.954453, 14.376013], [6.764131, 1.265053, 15.427289], [5.534331, 3.251976, 15.909833], [6.764131, 5.379614, 16.408877], [5.534331, 7.372618, 17.054974], [6.764131, 2.057032, 17.678856], [5.534331, 4.133414, 18.191449], [6.764131, 6.157367, 18.790021], [3.07473, 0.814702, 0.331964], [4.304531, 2.904012, 0.885254], [3.07473, 4.940148, 1.484586], [4.304531, 6.964101, 2.083158], [3.07473, 1.661682, 2.595752], [4.304531, 3.724896, 3.219634], [3.07473, 5.717901, 3.86573], [4.304531, 0.466738, 4.364774], [4.304531, 6.941376, 13.893469], [5.534331, 1.690213, 13.394425], [4.304531, 3.683218, 12.748328], [5.534331, 5.746432, 12.124446], [4.304531, 0.444014, 11.611853], [5.534331, 2.467966, 11.013281], [4.304531, 4.504102, 10.413949], [5.534331, 6.593412, 9.860659], [4.304531, 1.250748, 9.261327], [5.534331, 3.2747, 8.662755], [4.304531, 5.351082, 8.150161], [5.534331, 0.035496, 7.526279], [4.304531, 2.0285, 6.880183], [5.534331, 4.156139, 6.381139], [4.304531, 6.143061, 5.898594], [5.534331, 2.453661, 4.847318], [0.61513, 4.954453, 14.376013], [1.84493, 1.265053, 15.427289], [0.61513, 3.251976, 15.909833], [1.84493, 5.379614, 16.408877], [0.61513, 7.372618, 17.054974], [1.84493, 2.057032, 17.678856], [0.61513, 4.133414, 18.191449], [1.84493, 6.157367, 18.790021], [5.534331, 0.814702, 0.331964], [6.764131, 2.904012, 0.885254], [5.534331, 4.940148, 1.484586], [6.764131, 6.964101, 2.083158], [5.534331, 1.661682, 2.595752], [6.764131, 3.724896, 3.219634], [5.534331, 5.717901, 3.86573], [6.764131, 0.466738, 4.364774], [6.764131, 6.941376, 13.893469], [0.61513, 1.690213, 13.394425], [6.764131, 3.683218, 12.748328], [0.61513, 5.746432, 12.124446], [6.764131, 0.444014, 11.611853], [0.61513, 2.467966, 11.013281], [6.764131, 4.504102, 10.413949], [0.61513, 6.593412, 9.860659], [6.764131, 1.250748, 9.261327], [0.61513, 3.2747, 8.662755], [6.764131, 5.351082, 8.150161], [0.61513, 0.035496, 7.526279], [6.764131, 2.0285, 6.880183], [0.61513, 4.156139, 6.381139], [6.764131, 6.143061, 5.898594], [0.61513, 2.453661, 4.847318]]}, "relaxed_by_dft_angstrom": {"symbols": ["Ni", "Ni", "Ni", "Ni", "Ni", "Ni", "Ni", "Ni", "Ni", "Ni", "Ni", "Ni", "Ni", "Ni", "Ni", "Ni", "Ni", "Ni", "Ni", "Ni", "Ni", "Ni", "Ni", "Ni", "Ni", "Ni", "Ni", "Ni", "Ni", "Ni", "Ni", "Ni", "Ni", "Ni", "Ni", "Ni", "Ni", "Ni", "Ni", "Ni", "Ni", "Ni", "Ni", "Ni", "Ni", "Ni", "Ni", "Ni", "Ni", "Ni", "Ni", "Ni", "Ni", "Ni", "Ni", "Ni", "Ni", "Ni", "Ni", "Ni", "Ni", "Ni", "Ni", "Ni", "Ni", "Ni", "Ni", "Ni", "Ni", "Ni", "Ni", "Ni", "Ni", "Ni", "Ni", "Ni", "Ni", "Ni", "Ni", "Ni", "Ni", "Ni", "Ni", "Ni", "Ni", "Ni", "Ni", "Ni", "Ni", "Ni", "Ni", "Ni", "Ni", "Ni", "Ni", "Ni"], "cell": [[7.378801, 0.0, 0.0], [0.0, 7.378801, 0.0], [0.0, 0.0, 19.057389]], "positions": [[3.07473, 4.957067, 14.374823], [4.304531, 1.267666, 15.428479], [3.07473, 3.258985, 15.918489], [4.304531, 5.375549, 16.419784], [3.07473, 7.376169, 17.06123], [4.304531, 2.056796, 17.678115], [3.07473, 4.130511, 18.196071], [4.304531, 6.160526, 18.795124], [0.61513, 0.817953, 0.330651], [1.84493, 2.90076, 0.886568], [0.61513, 4.936989, 1.479484], [1.84493, 6.967003, 2.078536], [0.61513, 1.661918, 2.596492], [1.84493, 3.721346, 3.213377], [0.61513, 5.721965, 3.854824], [1.84493, 0.459728, 4.356119], [1.84493, 6.948386, 13.884813], [3.07473, 1.686149, 13.383518], [1.84493, 3.686769, 12.742072], [3.07473, 5.746197, 12.125187], [1.84493, 0.441111, 11.607231], [3.07473, 2.471125, 11.008178], [1.84493, 4.507354, 10.415262], [3.07473, 6.590161, 9.859345], [1.84493, 1.247589, 9.266429], [3.07473, 3.277603, 8.667377], [1.84493, 5.351318, 8.149421], [3.07473, 0.031945, 7.532536], [1.84493, 2.032565, 6.891089], [3.07473, 4.149129, 6.389794], [1.84493, 6.140448, 5.899784], [3.07473, 2.451047, 4.846129], [5.534331, 4.957067, 14.374823], [6.764131, 1.267666, 15.428479], [5.534331, 3.258985, 15.918489], [6.764131, 5.375549, 16.419784], [5.534331, 7.376169, 17.06123], [6.764131, 2.056796, 17.678115], [5.534331, 4.130511, 18.196071], [6.764131, 6.160526, 18.795124], [3.07473, 0.817953, 0.330651], [4.304531, 2.90076, 0.886568], [3.07473, 4.936989, 1.479484], [4.304531, 6.967003, 2.078536], [3.07473, 1.661918, 2.596492], [4.304531, 3.721346, 3.213377], [3.07473, 5.721965, 3.854824], [4.304531, 0.459728, 4.356119], [4.304531, 6.948386, 13.884813], [5.534331, 1.686149, 13.383518], [4.304531, 3.686769, 12.742072], [5.534331, 5.746197, 12.125187], [4.304531, 0.441111, 11.607231], [5.534331, 2.471125, 11.008178], [4.304531, 4.507354, 10.415262], [5.534331, 6.590161, 9.859345], [4.304531, 1.247589, 9.266429], [5.534331, 3.277603, 8.667377], [4.304531, 5.351318, 8.149421], [5.534331, 0.031945, 7.532536], [4.304531, 2.032565, 6.891089], [5.534331, 4.149129, 6.389794], [4.304531, 6.140448, 5.899784], [5.534331, 2.451047, 4.846129], [0.61513, 4.957067, 14.374823], [1.84493, 1.267666, 15.428479], [0.61513, 3.258985, 15.918489], [1.84493, 5.375549, 16.419784], [0.61513, 7.376169, 17.06123], [1.84493, 2.056796, 17.678115], [0.61513, 4.130511, 18.196071], [1.84493, 6.160526, 18.795124], [5.534331, 0.817953, 0.330651], [6.764131, 2.90076, 0.886568], [5.534331, 4.936989, 1.479484], [6.764131, 6.967003, 2.078536], [5.534331, 1.661918, 2.596492], [6.764131, 3.721346, 3.213377], [5.534331, 5.721965, 3.854824], [6.764131, 0.459728, 4.356119], [6.764131, 6.948386, 13.884813], [0.61513, 1.686149, 13.383518], [6.764131, 3.686769, 12.742072], [0.61513, 5.746197, 12.125187], [6.764131, 0.441111, 11.607231], [0.61513, 2.471125, 11.008178], [6.764131, 4.507354, 10.415262], [0.61513, 6.590161, 9.859345], [6.764131, 1.247589, 9.266429], [0.61513, 3.277603, 8.667377], [6.764131, 5.351318, 8.149421], [0.61513, 0.031945, 7.532536], [6.764131, 2.032565, 6.891089], [0.61513, 4.149129, 6.389794], [6.764131, 6.140448, 5.899784], [0.61513, 2.451047, 4.846129]]}}, {"cell": "Σ9(221) tilt boundary with one Ir", "site": "in place of one Ni, 0.1 Å from site 3, with like sites only 2.46 Å apart, 12 neighbours at 2.45–2.86 Å and the next at 3.32, +0.7 µB", "energy_from_the_grain_eV": -0.226, "dft_version": "0.2.0", "k_mesh": [5, 5, 2], "energy_eV": -567242.1095277573, "stress_GPa": [[0.4939, -0.0, -0.0], [-0.0, -0.812, 0.2526], [-0.0, 0.2526, -1.4692]], "total_site_moment_bohr_magnetons": 76.25, "start_made_by": "relaxation in the learned potential PET-OMat", "start_angstrom": {"symbols": ["Ni", "Ni", "Ni", "Ni", "Ni", "Ni", "Ni", "Ni", "Ni", "Ni", "Ni", "Ni", "Ni", "Ni", "Ni", "Ni", "Ni", "Ni", "Ni", "Ni", "Ni", "Ni", "Ni", "Ni", "Ni", "Ni", "Ni", "Ni", "Ir", "Ni", "Ni", "Ni", "Ni", "Ni", "Ni", "Ni", "Ni", "Ni", "Ni", "Ni", "Ni", "Ni", "Ni", "Ni", "Ni", "Ni", "Ni", "Ni", "Ni", "Ni", "Ni", "Ni", "Ni", "Ni", "Ni", "Ni", "Ni", "Ni", "Ni", "Ni", "Ni", "Ni", "Ni", "Ni", "Ni", "Ni", "Ni", "Ni", "Ni", "Ni", "Ni", "Ni", "Ni", "Ni", "Ni", "Ni", "Ni", "Ni", "Ni", "Ni", "Ni", "Ni", "Ni", "Ni", "Ni", "Ni", "Ni", "Ni", "Ni", "Ni", "Ni", "Ni", "Ni", "Ni", "Ni", "Ni"], "cell": [[7.378801, 0.0, 0.0], [0.0, 7.378801, 0.0], [0.0, 0.0, 19.057389]], "positions": [[3.076732, 4.947169, 14.381529], [4.305331, 1.284445, 15.429632], [3.075658, 3.269303, 15.930653], [4.305525, 5.394121, 16.416435], [3.075625, 7.393654, 17.057513], [4.305303, 2.071163, 17.680756], [3.075569, 4.151087, 18.19328], [4.304641, 6.183533, 18.786544], [0.617131, 0.834806, 0.330134], [1.845874, 2.922811, 0.879318], [0.616463, 4.966526, 1.46821], [1.845874, 6.98983, 2.087969], [0.6169, 1.681881, 2.587087], [1.845874, 3.753898, 3.186401], [0.616975, 5.748073, 3.859254], [1.845874, 0.498538, 4.388293], [1.845874, 6.937988, 13.916398], [3.075431, 1.67129, 13.388062], [1.845874, 3.671662, 12.757414], [3.075577, 5.731465, 12.144091], [1.845874, 0.420146, 11.631854], [3.075961, 2.453114, 11.023902], [1.845874, 4.486962, 10.434339], [3.077862, 6.565982, 9.885798], [1.845874, 1.218279, 9.298596], [3.080931, 3.259621, 8.67894], [1.845874, 5.337116, 8.172726], [3.094598, -0.013778, 7.570212], [1.845874, 1.988673, 6.854093], [3.087105, 4.171379, 6.401749], [1.845874, 6.148658, 5.908929], [3.103781, 2.499224, 4.804082], [5.535275, 4.948829, 14.381068], [6.765219, 1.284445, 15.429632], [5.535275, 3.269327, 15.929431], [6.765025, 5.394121, 16.416435], [5.535275, 7.393746, 17.056733], [6.765247, 2.071163, 17.680756], [5.535275, 4.150275, 18.191897], [6.765909, 6.183533, 18.786544], [3.074617, 0.834806, 0.330134], [4.305163, 2.922849, 0.880067], [3.075285, 4.966526, 1.46821], [4.305038, 6.98874, 2.076138], [3.074849, 1.681881, 2.587087], [4.310843, 3.75949, 3.184712], [3.074774, 5.748073, 3.859254], [4.310295, 0.477476, 4.349818], [4.305125, 6.941358, 13.907946], [5.535275, 1.671763, 13.387517], [4.305554, 3.672428, 12.754659], [5.535275, 5.736233, 12.14597], [4.305513, 0.42364, 11.6237], [5.535275, 2.454691, 11.023397], [4.307667, 4.488524, 10.433702], [5.535275, 6.567167, 9.880681], [4.311112, 1.226957, 9.290931], [5.535275, 3.248836, 8.680606], [4.312441, 5.327569, 8.169532], [5.535275, 0.011642, 7.563056], [4.325523, 2.011723, 6.877188], [5.535275, 4.150549, 6.406367], [4.316467, 6.15677, 5.906235], [5.535275, 2.489702, 4.825183], [0.615016, 4.947169, 14.381529], [1.845874, 1.285729, 15.430612], [0.616091, 3.269303, 15.930653], [1.845874, 5.39494, 16.416135], [0.616123, 7.393654, 17.057513], [1.845874, 2.071329, 17.681128], [0.61618, 4.151087, 18.19328], [1.845874, 6.182664, 18.788696], [5.535275, 0.836182, 0.328997], [6.765386, 2.922849, 0.880067], [5.535275, 4.969028, 1.458413], [6.765512, 6.98874, 2.076138], [5.535275, 1.6857, 2.589653], [6.759707, 3.75949, 3.184712], [5.535275, 5.747488, 3.850927], [6.760255, 0.477476, 4.349818], [6.765424, 6.941358, 13.907946], [0.616318, 1.67129, 13.388062], [6.764995, 3.672428, 12.754659], [0.616172, 5.731465, 12.144091], [6.765037, 0.42364, 11.6237], [0.615787, 2.453114, 11.023902], [6.762883, 4.488524, 10.433702], [0.613887, 6.565982, 9.885798], [6.759437, 1.226957, 9.290931], [0.610817, 3.259621, 8.67894], [6.758109, 5.327569, 8.169532], [0.597151, -0.013778, 7.570212], [6.745026, 2.011723, 6.877188], [0.604644, 4.171379, 6.401749], [6.754083, 6.15677, 5.906235], [0.587968, 2.499224, 4.804082]]}, "relaxed_by_dft_angstrom": {"symbols": ["Ni", "Ni", "Ni", "Ni", "Ni", "Ni", "Ni", "Ni", "Ni", "Ni", "Ni", "Ni", "Ni", "Ni", "Ni", "Ni", "Ni", "Ni", "Ni", "Ni", "Ni", "Ni", "Ni", "Ni", "Ni", "Ni", "Ni", "Ni", "Ir", "Ni", "Ni", "Ni", "Ni", "Ni", "Ni", "Ni", "Ni", "Ni", "Ni", "Ni", "Ni", "Ni", "Ni", "Ni", "Ni", "Ni", "Ni", "Ni", "Ni", "Ni", "Ni", "Ni", "Ni", "Ni", "Ni", "Ni", "Ni", "Ni", "Ni", "Ni", "Ni", "Ni", "Ni", "Ni", "Ni", "Ni", "Ni", "Ni", "Ni", "Ni", "Ni", "Ni", "Ni", "Ni", "Ni", "Ni", "Ni", "Ni", "Ni", "Ni", "Ni", "Ni", "Ni", "Ni", "Ni", "Ni", "Ni", "Ni", "Ni", "Ni", "Ni", "Ni", "Ni", "Ni", "Ni", "Ni"], "cell": [[7.378801, 0.0, 0.0], [0.0, 7.378801, 0.0], [0.0, 0.0, 19.057389]], "positions": [[3.076803, 4.948956, 14.382704], [4.305507, 1.283416, 15.429696], [3.076494, 3.269542, 15.928738], [4.30575, 5.394645, 16.415657], [3.075111, 7.394099, 17.05772], [4.305444, 2.071976, 17.68029], [3.075631, 4.151638, 18.192258], [4.304935, 6.183036, 18.787013], [0.617117, 0.834908, 0.328018], [1.845874, 2.923622, 0.877524], [0.616393, 4.965648, 1.470069], [1.845874, 6.989584, 2.085264], [0.615474, 1.684471, 2.583419], [1.845874, 3.75311, 3.186336], [0.619601, 5.748138, 3.861089], [1.845874, 0.505141, 4.382317], [1.845874, 6.938197, 13.915951], [3.075913, 1.671087, 13.388328], [1.845874, 3.672207, 12.760338], [3.075222, 5.731, 12.144344], [1.845874, 0.41929, 11.634703], [3.076083, 2.45348, 11.025713], [1.845874, 4.48445, 10.434856], [3.077345, 6.564415, 9.887111], [1.845874, 1.217817, 9.306181], [3.075864, 3.257335, 8.677232], [1.845874, 5.337477, 8.172489], [3.102017, -0.01948, 7.578511], [1.845874, 1.966291, 6.836916], [3.08917, 4.177541, 6.399807], [1.845874, 6.160426, 5.912557], [3.1036, 2.500819, 4.803346], [5.535275, 4.94836, 14.381252], [6.765042, 1.283416, 15.429696], [5.535275, 3.268649, 15.927526], [6.764799, 5.394645, 16.415657], [5.535275, 7.39404, 17.057001], [6.765106, 2.071976, 17.68029], [5.535275, 4.150556, 18.19148], [6.765614, 6.183036, 18.787013], [3.074632, 0.834908, 0.328018], [4.305035, 2.923924, 0.879296], [3.075356, 4.965648, 1.470069], [4.304063, 6.988831, 2.076385], [3.076274, 1.684471, 2.583419], [4.313118, 3.759649, 3.186055], [3.072148, 5.748138, 3.861089], [4.309398, 0.477885, 4.347382], [4.305685, 6.940143, 13.907143], [5.535275, 1.672385, 13.388423], [4.305041, 3.673289, 12.755863], [5.535275, 5.735162, 12.14524], [4.304934, 0.423923, 11.62467], [5.535275, 2.454867, 11.023934], [4.307175, 4.487366, 10.434838], [5.535275, 6.567109, 9.880912], [4.312703, 1.227412, 9.290972], [5.535275, 3.249805, 8.680057], [4.313036, 5.322507, 8.171049], [5.535275, 0.011072, 7.562956], [4.330584, 2.017349, 6.880808], [5.535275, 4.15119, 6.401976], [4.315913, 6.158394, 5.90565], [5.535275, 2.482272, 4.826856], [0.614946, 4.948956, 14.382704], [1.845874, 1.286594, 15.430346], [0.615255, 3.269542, 15.928738], [1.845874, 5.394914, 16.41666], [0.616638, 7.394099, 17.05772], [1.845874, 2.072564, 17.680282], [0.616118, 4.151638, 18.192258], [1.845874, 6.181932, 18.788457], [5.535275, 0.835853, 0.327777], [6.765515, 2.923924, 0.879296], [5.535275, 4.968816, 1.459258], [6.766486, 6.988831, 2.076385], [5.535275, 1.686204, 2.588307], [6.757431, 3.759649, 3.186055], [5.535275, 5.748901, 3.851306], [6.761152, 0.477885, 4.347382], [6.764864, 6.940143, 13.907143], [0.615835, 1.671087, 13.388328], [6.765509, 3.673289, 12.755863], [0.616527, 5.731, 12.144344], [6.765616, 0.423923, 11.62467], [0.615665, 2.45348, 11.025713], [6.763375, 4.487366, 10.434838], [0.614403, 6.564415, 9.887111], [6.757847, 1.227412, 9.290972], [0.615885, 3.257335, 8.677232], [6.757514, 5.322507, 8.171049], [0.589732, -0.01948, 7.578511], [6.739966, 2.017349, 6.880808], [0.602579, 4.177541, 6.399807], [6.754636, 6.158394, 5.90565], [0.588148, 2.500819, 4.803346]]}}, {"cell": "Σ9(221) tilt boundary with one Ir", "site": "in place of one Ni, 0.2 Å from site 2, with like sites only 2.46 Å apart, 11 neighbours at 2.35–2.76 Å and the next at 3.30, +0.7 µB", "energy_from_the_grain_eV": -0.055, "dft_version": "0.2.0", "k_mesh": [5, 5, 2], "energy_eV": -567241.9428522344, "stress_GPa": [[0.5592, -0.0, -0.0], [-0.0, -0.9668, 0.1961], [-0.0, 0.1961, -1.2049]], "total_site_moment_bohr_magnetons": 76.27, "start_made_by": "relaxation in the learned potential PET-OMat", "start_angstrom": {"symbols": ["Ni", "Ni", "Ni", "Ni", "Ni", "Ni", "Ni", "Ni", "Ni", "Ni", "Ni", "Ni", "Ni", "Ni", "Ni", "Ni", "Ni", "Ni", "Ni", "Ni", "Ni", "Ni", "Ni", "Ni", "Ni", "Ni", "Ni", "Ni", "Ni", "Ni", "Ni", "Ni", "Ni", "Ni", "Ni", "Ni", "Ni", "Ni", "Ni", "Ni", "Ni", "Ni", "Ni", "Ni", "Ni", "Ni", "Ni", "Ni", "Ni", "Ni", "Ni", "Ni", "Ni", "Ni", "Ni", "Ni", "Ni", "Ni", "Ni", "Ni", "Ni", "Ni", "Ni", "Ni", "Ni", "Ni", "Ir", "Ni", "Ni", "Ni", "Ni", "Ni", "Ni", "Ni", "Ni", "Ni", "Ni", "Ni", "Ni", "Ni", "Ni", "Ni", "Ni", "Ni", "Ni", "Ni", "Ni", "Ni", "Ni", "Ni", "Ni", "Ni", "Ni", "Ni", "Ni", "Ni"], "cell": [[7.378801, 0.0, 0.0], [0.0, 7.378801, 0.0], [0.0, 0.0, 19.057389]], "positions": [[3.078128, 4.994446, 14.384898], [4.305475, 1.21746, 15.456862], [3.099825, 3.236807, 15.899462], [4.305475, 5.359404, 16.44335], [3.086514, 7.349232, 17.115902], [4.305475, 2.049327, 17.694966], [3.08217, 4.116488, 18.211065], [4.305475, 6.138121, 18.833635], [0.616074, 0.807311, 0.344238], [1.846099, 2.888978, 0.89441], [0.616074, 4.918927, 1.499033], [1.845009, 6.953193, 2.093611], [0.616074, 1.653437, 2.604918], [1.845175, 3.708047, 3.227484], [0.616074, 5.708771, 3.873479], [1.845492, 0.45506, 4.357942], [1.856457, 6.98154, 13.80261], [3.08477, 1.721891, 13.39652], [1.844595, 3.720997, 12.753311], [3.077759, 5.763919, 12.10893], [1.844123, 0.482274, 11.591229], [3.075567, 2.504331, 11.015545], [1.847587, 4.527894, 10.40775], [3.076114, 6.614422, 9.85369], [1.845842, 1.276479, 9.267866], [3.076311, 3.300144, 8.666454], [1.846288, 5.369373, 8.145848], [3.075441, 0.054228, 7.535233], [1.84584, 2.054599, 6.901581], [3.076218, 4.162357, 6.381942], [1.845987, 6.155333, 5.909301], [3.075195, 2.441129, 4.859191], [5.532821, 4.994446, 14.384898], [6.722682, 1.155664, 15.447274], [5.511125, 3.236807, 15.899462], [6.757682, 5.363992, 16.441099], [5.524435, 7.349232, 17.115902], [6.7573, 2.045018, 17.67895], [5.528779, 4.116488, 18.211065], [6.764784, 6.136979, 18.825392], [3.075874, 0.805561, 0.352157], [4.305475, 2.888841, 0.901938], [3.074885, 4.91914, 1.502894], [4.305475, 6.950813, 2.102299], [3.075223, 1.653352, 2.607528], [4.305475, 3.708697, 3.231251], [3.075044, 5.708452, 3.874505], [4.305475, 0.45612, 4.361301], [4.305475, 6.970441, 13.855166], [5.52618, 1.721891, 13.39652], [4.305475, 3.721222, 12.747379], [5.533191, 5.763919, 12.10893], [4.305475, 0.472043, 11.60395], [5.535382, 2.504331, 11.015545], [4.305475, 4.529177, 10.409256], [5.534835, 6.614422, 9.85369], [4.305475, 1.274359, 9.272402], [5.534638, 3.300144, 8.666454], [4.305475, 5.369832, 8.148161], [5.535508, 0.054228, 7.535233], [4.305475, 2.052802, 6.902337], [5.534732, 4.162357, 6.381942], [4.305475, 6.155653, 5.910967], [5.535755, 2.441129, 4.859191], [0.616074, 5.070701, 14.349082], [1.888268, 1.155664, 15.447274], [0.616074, 3.20728, 15.7937], [1.853267, 5.363992, 16.441099], [0.616074, 7.342842, 17.102412], [1.853649, 2.045018, 17.67895], [0.616074, 4.112107, 18.191948], [1.846165, 6.136979, 18.825392], [5.535076, 0.805561, 0.352157], [6.76485, 2.888978, 0.89441], [5.536065, 4.91914, 1.502894], [6.765941, 6.953193, 2.093611], [5.535727, 1.653352, 2.607528], [6.765774, 3.708047, 3.227484], [5.535905, 5.708452, 3.874505], [6.765458, 0.45506, 4.357942], [6.754492, 6.98154, 13.80261], [0.616074, 1.732262, 13.434077], [6.766354, 3.720997, 12.753311], [0.616074, 5.771962, 12.08467], [6.766826, 0.482274, 11.591229], [0.616074, 2.504455, 11.019033], [6.763363, 4.527894, 10.40775], [0.616074, 6.617087, 9.843941], [6.765107, 1.276479, 9.267866], [0.616074, 3.301365, 8.668217], [6.764661, 5.369373, 8.145848], [0.616074, 0.055567, 7.530907], [6.765109, 2.054599, 6.901581], [0.616074, 4.161796, 6.381815], [6.764962, 6.155333, 5.909301], [0.616074, 2.440706, 4.857932]]}, "relaxed_by_dft_angstrom": {"symbols": ["Ni", "Ni", "Ni", "Ni", "Ni", "Ni", "Ni", "Ni", "Ni", "Ni", "Ni", "Ni", "Ni", "Ni", "Ni", "Ni", "Ni", "Ni", "Ni", "Ni", "Ni", "Ni", "Ni", "Ni", "Ni", "Ni", "Ni", "Ni", "Ni", "Ni", "Ni", "Ni", "Ni", "Ni", "Ni", "Ni", "Ni", "Ni", "Ni", "Ni", "Ni", "Ni", "Ni", "Ni", "Ni", "Ni", "Ni", "Ni", "Ni", "Ni", "Ni", "Ni", "Ni", "Ni", "Ni", "Ni", "Ni", "Ni", "Ni", "Ni", "Ni", "Ni", "Ni", "Ni", "Ni", "Ni", "Ir", "Ni", "Ni", "Ni", "Ni", "Ni", "Ni", "Ni", "Ni", "Ni", "Ni", "Ni", "Ni", "Ni", "Ni", "Ni", "Ni", "Ni", "Ni", "Ni", "Ni", "Ni", "Ni", "Ni", "Ni", "Ni", "Ni", "Ni", "Ni", "Ni"], "cell": [[7.378801, 0.0, 0.0], [0.0, 7.378801, 0.0], [0.0, 0.0, 19.057389]], "positions": [[3.077527, 4.98459, 14.385806], [4.305475, 1.223526, 15.454083], [3.107658, 3.238274, 15.917622], [4.305475, 5.362944, 16.443436], [3.085686, 7.354181, 17.11307], [4.305475, 2.044952, 17.69974], [3.083851, 4.120323, 18.214293], [4.305475, 6.142003, 18.831307], [0.616074, 0.807088, 0.341997], [1.844419, 2.890176, 0.892229], [0.616074, 4.919967, 1.499076], [1.844125, 6.953885, 2.092788], [0.616074, 1.652549, 2.603862], [1.84591, 3.707555, 3.226159], [0.616074, 5.706466, 3.873071], [1.844842, 0.455933, 4.359923], [1.854175, 6.97738, 13.812675], [3.086045, 1.717166, 13.391144], [1.840893, 3.717248, 12.753531], [3.078005, 5.763437, 12.113546], [1.845039, 0.478376, 11.594119], [3.074367, 2.501806, 11.014907], [1.847581, 4.527645, 10.409915], [3.075993, 6.615288, 9.855241], [1.846103, 1.275437, 9.266332], [3.076346, 3.300094, 8.66676], [1.846671, 5.370138, 8.147411], [3.075385, 0.054327, 7.534781], [1.846137, 2.056248, 6.900382], [3.075979, 4.163909, 6.383321], [1.845976, 6.155177, 5.908478], [3.075145, 2.442382, 4.858984], [5.533422, 4.98459, 14.385806], [6.71237, 1.156959, 15.444344], [5.503292, 3.238274, 15.917622], [6.754804, 5.373817, 16.437658], [5.525264, 7.354181, 17.11307], [6.759901, 2.047305, 17.679054], [5.527098, 4.120323, 18.214293], [6.765685, 6.137935, 18.820802], [3.074843, 0.804385, 0.352233], [4.305475, 2.888595, 0.902529], [3.074562, 4.921135, 1.50231], [4.305475, 6.952075, 2.102284], [3.074487, 1.652595, 2.606845], [4.305475, 3.70824, 3.230787], [3.075353, 5.709346, 3.873503], [4.305475, 0.457559, 4.361911], [4.305475, 6.964988, 13.864935], [5.524905, 1.717166, 13.391144], [4.305475, 3.71803, 12.745034], [5.532944, 5.763437, 12.113546], [4.305475, 0.470092, 11.604206], [5.536583, 2.501806, 11.014907], [4.305475, 4.529434, 10.410511], [5.534957, 6.615288, 9.855241], [4.305475, 1.273937, 9.270821], [5.534603, 3.300094, 8.66676], [4.305475, 5.370959, 8.149609], [5.535565, 0.054327, 7.534781], [4.305475, 2.054021, 6.901998], [5.534971, 4.163909, 6.383321], [4.305475, 6.156077, 5.910094], [5.535805, 2.442382, 4.858984], [0.616074, 5.070269, 14.344079], [1.89858, 1.156959, 15.444344], [0.616074, 3.19785, 15.771281], [1.856146, 5.373817, 16.437658], [0.616074, 7.342964, 17.0953], [1.851048, 2.047305, 17.679054], [0.616074, 4.117626, 18.185557], [1.845265, 6.137935, 18.820802], [5.536106, 0.804385, 0.352233], [6.766531, 2.890176, 0.892229], [5.536388, 4.921135, 1.50231], [6.766825, 6.953885, 2.092788], [5.536463, 1.652595, 2.606845], [6.765039, 3.707555, 3.226159], [5.535596, 5.709346, 3.873503], [6.766107, 0.455933, 4.359923], [6.756775, 6.97738, 13.812675], [0.616074, 1.727139, 13.435495], [6.770056, 3.717248, 12.753531], [0.616074, 5.774594, 12.084409], [6.76591, 0.478376, 11.594119], [0.616074, 2.499244, 11.017976], [6.763369, 4.527645, 10.409915], [0.616074, 6.618557, 9.843888], [6.764847, 1.275437, 9.266332], [0.616074, 3.300757, 8.668094], [6.764278, 5.370138, 8.147411], [0.616074, 0.056034, 7.529973], [6.764812, 2.056248, 6.900382], [0.616074, 4.163284, 6.383435], [6.764974, 6.155177, 5.908478], [0.616074, 2.442807, 4.856669]]}}, {"cell": "Σ9(221) tilt boundary with one Ir", "site": "in place of one Ni, 0.0 Å from site 6, with like sites only 2.45 Å apart, 12 neighbours at 2.48–2.54 Å and the next at 3.42, +0.7 µB", "energy_from_the_grain_eV": -0.037, "dft_version": "0.2.0", "k_mesh": [5, 5, 2], "energy_eV": -567241.9245481853, "stress_GPa": [[0.4058, -0.0, -0.0], [-0.0, -1.0644, 0.1173], [-0.0, 0.1173, -1.2478]], "total_site_moment_bohr_magnetons": 76.2, "start_made_by": "relaxation in the learned potential PET-OMat", "start_angstrom": {"symbols": ["Ni", "Ni", "Ni", "Ni", "Ni", "Ni", "Ni", "Ni", "Ni", "Ni", "Ni", "Ni", "Ni", "Ni", "Ni", "Ni", "Ni", "Ni", "Ni", "Ni", "Ni", "Ni", "Ni", "Ni", "Ni", "Ni", "Ni", "Ni", "Ni", "Ni", "Ni", "Ni", "Ni", "Ni", "Ni", "Ni", "Ni", "Ni", "Ni", "Ni", "Ni", "Ni", "Ni", "Ni", "Ni", "Ni", "Ni", "Ni", "Ni", "Ni", "Ni", "Ni", "Ir", "Ni", "Ni", "Ni", "Ni", "Ni", "Ni", "Ni", "Ni", "Ni", "Ni", "Ni", "Ni", "Ni", "Ni", "Ni", "Ni", "Ni", "Ni", "Ni", "Ni", "Ni", "Ni", "Ni", "Ni", "Ni", "Ni", "Ni", "Ni", "Ni", "Ni", "Ni", "Ni", "Ni", "Ni", "Ni", "Ni", "Ni", "Ni", "Ni", "Ni", "Ni", "Ni", "Ni"], "cell": [[7.378801, 0.0, 0.0], [0.0, 7.378801, 0.0], [0.0, 0.0, 19.057389]], "positions": [[3.069402, 4.930058, 14.38148], [4.305475, 1.272318, 15.462071], [3.072819, 3.253122, 15.937292], [4.305475, 5.374288, 16.419984], [3.076288, 7.370987, 17.075375], [4.305475, 2.057205, 17.697604], [3.075628, 4.132056, 18.204821], [4.305475, 6.157974, 18.804272], [0.616074, 0.816187, 0.340863], [1.845824, 2.902129, 0.893647], [0.616074, 4.936457, 1.486542], [1.845849, 6.966299, 2.084872], [0.616074, 1.66326, 2.599249], [1.845603, 3.722832, 3.218237], [0.616074, 5.722115, 3.858776], [1.846213, 0.461965, 4.355444], [1.841232, 6.941033, 13.908681], [3.063242, 1.722579, 13.430004], [1.834813, 3.68852, 12.736936], [3.062558, 5.730701, 12.137317], [1.825352, 0.45438, 11.617482], [3.058837, 2.505088, 10.997568], [1.839086, 4.526996, 10.404853], [3.064517, 6.594941, 9.848401], [1.83958, 1.263582, 9.253651], [3.073808, 3.294284, 8.657266], [1.841866, 5.359899, 8.137159], [3.074808, 0.043807, 7.525055], [1.846066, 2.04359, 6.888403], [3.075983, 4.15787, 6.380852], [1.84634, 6.14828, 5.897878], [3.074137, 2.452418, 4.845725], [5.541547, 4.930058, 14.38148], [6.769725, 1.257741, 15.4526], [5.538131, 3.253122, 15.937292], [6.765597, 5.37617, 16.423949], [5.534661, 7.370987, 17.075375], [6.765796, 2.054978, 17.692474], [5.535321, 4.132056, 18.204821], [6.764638, 6.157657, 18.805871], [3.075401, 0.816213, 0.340514], [4.305475, 2.902798, 0.89571], [3.075852, 4.937172, 1.487171], [4.305475, 6.967137, 2.084904], [3.075558, 1.66354, 2.60008], [4.305475, 3.72282, 3.219001], [3.075854, 5.722634, 3.858427], [4.305475, 0.464183, 4.357226], [4.305475, 6.926177, 13.960772], [5.547707, 1.722579, 13.430004], [4.305475, 3.69635, 12.736893], [5.548391, 5.730701, 12.137317], [4.305475, 0.456524, 11.648319], [5.552113, 2.505088, 10.997568], [4.305475, 4.51803, 10.40457], [5.546433, 6.594941, 9.848401], [4.305475, 1.267435, 9.250221], [5.537141, 3.294284, 8.657266], [4.305475, 5.364319, 8.140373], [5.536141, 0.043807, 7.525055], [4.305475, 2.045665, 6.883087], [5.534966, 4.15787, 6.380852], [4.305475, 6.148569, 5.897358], [5.536812, 2.452418, 4.845725], [0.616074, 4.945654, 14.377585], [1.841224, 1.257741, 15.4526], [0.616074, 3.25579, 15.928454], [1.845353, 5.37617, 16.423949], [0.616074, 7.369418, 17.080798], [1.845154, 2.054978, 17.692474], [0.616074, 4.131156, 18.202174], [1.846312, 6.157657, 18.805871], [5.535549, 0.816213, 0.340514], [6.765126, 2.902129, 0.893647], [5.535098, 4.937172, 1.487171], [6.7651, 6.966299, 2.084872], [5.535392, 1.66354, 2.60008], [6.765346, 3.722832, 3.218237], [5.535096, 5.722634, 3.858427], [6.764737, 0.461965, 4.355444], [6.769718, 6.941033, 13.908681], [0.616074, 1.685978, 13.405081], [6.776136, 3.68852, 12.736936], [0.616074, 5.752329, 12.127833], [6.785597, 0.45438, 11.617482], [0.616074, 2.485994, 10.99933], [6.771863, 4.526996, 10.404853], [0.616074, 6.609152, 9.851405], [6.771369, 1.263582, 9.253651], [0.616074, 3.29474, 8.658494], [6.769083, 5.359899, 8.137159], [0.616074, 0.043145, 7.523944], [6.764883, 2.04359, 6.888403], [0.616074, 4.155404, 6.370661], [6.764609, 6.14828, 5.897878], [0.616074, 2.44792, 4.845259]]}, "relaxed_by_dft_angstrom": {"symbols": ["Ni", "Ni", "Ni", "Ni", "Ni", "Ni", "Ni", "Ni", "Ni", "Ni", "Ni", "Ni", "Ni", "Ni", "Ni", "Ni", "Ni", "Ni", "Ni", "Ni", "Ni", "Ni", "Ni", "Ni", "Ni", "Ni", "Ni", "Ni", "Ni", "Ni", "Ni", "Ni", "Ni", "Ni", "Ni", "Ni", "Ni", "Ni", "Ni", "Ni", "Ni", "Ni", "Ni", "Ni", "Ni", "Ni", "Ni", "Ni", "Ni", "Ni", "Ni", "Ni", "Ir", "Ni", "Ni", "Ni", "Ni", "Ni", "Ni", "Ni", "Ni", "Ni", "Ni", "Ni", "Ni", "Ni", "Ni", "Ni", "Ni", "Ni", "Ni", "Ni", "Ni", "Ni", "Ni", "Ni", "Ni", "Ni", "Ni", "Ni", "Ni", "Ni", "Ni", "Ni", "Ni", "Ni", "Ni", "Ni", "Ni", "Ni", "Ni", "Ni", "Ni", "Ni", "Ni", "Ni"], "cell": [[7.378801, 0.0, 0.0], [0.0, 7.378801, 0.0], [0.0, 0.0, 19.057389]], "positions": [[3.06942, 4.935735, 14.384043], [4.305475, 1.269419, 15.459639], [3.072206, 3.250196, 15.9315], [4.305475, 5.372394, 16.421963], [3.07628, 7.370506, 17.074984], [4.305475, 2.057483, 17.69648], [3.075352, 4.130754, 18.203219], [4.305475, 6.156935, 18.803722], [0.616074, 0.815263, 0.339781], [1.846135, 2.901715, 0.893491], [0.616074, 4.936428, 1.486918], [1.846062, 6.966494, 2.085063], [0.616074, 1.662842, 2.599018], [1.845938, 3.72253, 3.218102], [0.616074, 5.7223, 3.857743], [1.845883, 0.463562, 4.357334], [1.839679, 6.941344, 13.911121], [3.057766, 1.729466, 13.436969], [1.835012, 3.689106, 12.740589], [3.059933, 5.728452, 12.137697], [1.82294, 0.454373, 11.615945], [3.055979, 2.506361, 10.998086], [1.839329, 4.527678, 10.406433], [3.063456, 6.594116, 9.845315], [1.837468, 1.26363, 9.251548], [3.074141, 3.293689, 8.658444], [1.841442, 5.358388, 8.136977], [3.075561, 0.043133, 7.524883], [1.846486, 2.044159, 6.888171], [3.075726, 4.158765, 6.381706], [1.84651, 6.146917, 5.896305], [3.075032, 2.453163, 4.845039], [5.541529, 4.935735, 14.384043], [6.771147, 1.257101, 15.45264], [5.538744, 3.250196, 15.9315], [6.765463, 5.374033, 16.425009], [5.53467, 7.370506, 17.074984], [6.765859, 2.054621, 17.691729], [5.535597, 4.130754, 18.203219], [6.764317, 6.156804, 18.80517], [3.075629, 0.815344, 0.339677], [4.305475, 2.902551, 0.895068], [3.075624, 4.936674, 1.486982], [4.305475, 6.966837, 2.084529], [3.07552, 1.663049, 2.599894], [4.305475, 3.723365, 3.218649], [3.075853, 5.723144, 3.857792], [4.305475, 0.464119, 4.357133], [4.305475, 6.921778, 13.967827], [5.553183, 1.729466, 13.436969], [4.305475, 3.701255, 12.740549], [5.551016, 5.728452, 12.137697], [4.305475, 0.458655, 11.64981], [5.55497, 2.506361, 10.998086], [4.305475, 4.513208, 10.406038], [5.547494, 6.594116, 9.845315], [4.305475, 1.267805, 9.240585], [5.536808, 3.293689, 8.658444], [4.305475, 5.364747, 8.142136], [5.535389, 0.043133, 7.524883], [4.305475, 2.048499, 6.880345], [5.535223, 4.158765, 6.381706], [4.305475, 6.147405, 5.895535], [5.535917, 2.453163, 4.845039], [0.616074, 4.949001, 14.378284], [1.839803, 1.257101, 15.45264], [0.616074, 3.254992, 15.925176], [1.845487, 5.374033, 16.425009], [0.616074, 7.36869, 17.079986], [1.84509, 2.054621, 17.691729], [0.616074, 4.130033, 18.201761], [1.846632, 6.156804, 18.80517], [5.535321, 0.815344, 0.339677], [6.764814, 2.901715, 0.893491], [5.535325, 4.936674, 1.486982], [6.764887, 6.966494, 2.085063], [5.53543, 1.663049, 2.599894], [6.765012, 3.72253, 3.218102], [5.535097, 5.723144, 3.857792], [6.765066, 0.463562, 4.357334], [6.771271, 6.941344, 13.911121], [0.616074, 1.687133, 13.402983], [6.775938, 3.689106, 12.740589], [0.616074, 5.753746, 12.128069], [6.78801, 0.454373, 11.615945], [0.616074, 2.485728, 11.001145], [6.77162, 4.527678, 10.406433], [0.616074, 6.608158, 9.851784], [6.773481, 1.26363, 9.251548], [0.616074, 3.294922, 8.660415], [6.769507, 5.358388, 8.136977], [0.616074, 0.040987, 7.522884], [6.764464, 2.044159, 6.888171], [0.616074, 4.156262, 6.372719], [6.76444, 6.146917, 5.896305], [0.616074, 2.450586, 4.845396]]}}, {"cell": "clean Σ5(100) twist boundary", "dft_version": "0.2.0", "k_mesh": [4, 4, 2], "energy_eV": -584519.1276178955, "stress_GPa": [[1.8382, 0.0, -0.0], [0.0, 1.8382, -0.0], [-0.0, -0.0, 0.2944]], "total_site_moment_bohr_magnetons": 81.76, "start_made_by": "relaxation in the learned potential PET-OMat", "start_angstrom": {"symbols": ["Ni", "Ni", "Ni", "Ni", "Ni", "Ni", "Ni", "Ni", "Ni", "Ni", "Ni", "Ni", "Ni", "Ni", "Ni", "Ni", "Ni", "Ni", "Ni", "Ni", "Ni", "Ni", "Ni", "Ni", "Ni", "Ni", "Ni", "Ni", "Ni", "Ni", "Ni", "Ni", "Ni", "Ni", "Ni", "Ni", "Ni", "Ni", "Ni", "Ni", "Ni", "Ni", "Ni", "Ni", "Ni", "Ni", "Ni", "Ni", "Ni", "Ni", "Ni", "Ni", "Ni", "Ni", "Ni", "Ni", "Ni", "Ni", "Ni", "Ni", "Ni", "Ni", "Ni", "Ni", "Ni", "Ni", "Ni", "Ni", "Ni", "Ni", "Ni", "Ni", "Ni", "Ni", "Ni", "Ni", "Ni", "Ni", "Ni", "Ni", "Ni", "Ni", "Ni", "Ni", "Ni", "Ni", "Ni", "Ni", "Ni", "Ni", "Ni", "Ni", "Ni", "Ni", "Ni", "Ni", "Ni", "Ni", "Ni", "Ni"], "cell": [[7.378801, -2.4596, 0.0], [2.4596, 7.378801, 0.0], [0.0, 0.0, 17.910358]], "positions": [[7.440753, 2.481685, 14.490384], [2.401467, 2.464454, 14.490384], [2.470125, 4.872627, 14.490384], [4.92111, 2.47307, 14.270208], [7.372094, 0.073512, 14.490384], [8.627154, 3.716359, 16.165516], [3.704799, 3.686226, 16.165516], [6.13742, 1.259913, 16.165516], [1.215066, 1.22978, 16.165516], [8.61051, 1.243269, 16.227133], [7.38071, -2.446131, 0.010575], [7.368825, 0.003515, 0.010575], [7.370756, 2.484954, 0.010575], [2.471463, 2.461185, 0.010575], [2.473394, 4.942624, 0.010575], [1.215066, 1.22978, 1.765991], [8.61051, 1.243269, 1.704374], [8.627154, 3.716359, 1.765991], [3.704799, 3.686226, 1.765991], [6.13742, 1.259913, 1.765991], [2.401467, 2.464454, 3.441123], [2.470125, 4.872627, 3.441123], [7.38071, -2.446131, 3.661299], [7.372094, 0.073512, 3.441123], [7.440753, 2.481685, 3.441123], [2.750388, 5.713415, 12.396301], [7.091832, -0.767276, 12.396301], [6.599965, 2.761948, 12.396301], [8.61051, 1.243269, 12.616478], [3.242254, 2.184191, 12.396301], [6.909568, 1.00253, 10.72117], [1.472448, 2.001927, 10.72117], [8.369771, 2.944212, 10.72117], [2.932652, 3.943609, 10.72117], [7.38071, -2.446131, 10.659552], [8.61051, 1.243269, 8.965753], [3.184296, 2.223574, 8.965753], [2.711005, 5.655456, 8.965753], [7.131214, -0.709317, 8.965753], [6.657924, 2.722565, 8.965753], [2.932652, 3.943609, 7.210337], [4.92111, 2.47307, 7.271954], [6.909568, 1.00253, 7.210337], [1.472448, 2.001927, 7.210337], [8.369771, 2.944212, 7.210337], [7.091832, -0.767276, 5.535205], [6.599965, 2.761948, 5.535205], [8.61051, 1.243269, 5.315029], [3.242254, 2.184191, 5.535205], [2.750388, 5.713415, 5.535205], [2.521552, 0.022085, 14.490384], [7.320667, 4.924054, 14.490384], [4.929725, -0.046574, 14.490384], [7.38071, -2.446131, 14.270208], [4.912494, 4.992713, 14.490384], [3.707953, 1.256759, 16.165516], [6.164399, -1.232974, 16.165516], [3.67782, 6.179113, 16.165516], [6.134266, 3.68938, 16.165516], [3.69131, -1.216331, 16.227133], [4.92111, 2.47307, 0.010575], [4.909225, 4.922716, 0.010575], [2.451556, 0.025354, 0.010575], [7.390664, 4.920785, 0.010575], [4.932995, 0.023423, 0.010575], [6.134266, 3.68938, 1.765991], [3.69131, -1.216331, 1.704374], [3.707953, 1.256759, 1.765991], [6.164399, -1.232974, 1.765991], [3.67782, 6.179113, 1.765991], [7.320667, 4.924054, 3.441123], [4.929725, -0.046574, 3.441123], [4.92111, 2.47307, 3.661299], [4.912494, 4.992713, 3.441123], [2.521552, 0.022085, 3.441123], [5.209988, 0.794214, 12.396301], [4.632232, 4.151925, 12.396301], [1.680764, 0.302347, 12.396301], [3.69131, -1.216331, 12.616478], [8.161455, 4.643792, 12.396301], [4.449968, 5.921731, 10.72117], [6.391649, 4.461528, 10.72117], [3.450571, 0.484611, 10.72117], [5.392252, -0.975592, 10.72117], [4.92111, 2.47307, 10.659552], [3.69131, -1.216331, 8.965753], [8.103496, 4.683174, 8.965753], [5.170605, 0.736255, 8.965753], [4.671614, 4.209884, 8.965753], [1.738723, 0.262965, 8.965753], [5.392252, -0.975592, 7.210337], [7.38071, -2.446131, 7.271954], [4.449968, 5.921731, 7.210337], [6.391649, 4.461528, 7.210337], [3.450571, 0.484611, 7.210337], [4.632232, 4.151925, 5.535205], [1.680764, 0.302347, 5.535205], [3.69131, -1.216331, 5.315029], [8.161455, 4.643792, 5.535205], [5.209988, 0.794214, 5.535205]]}, "relaxed_by_dft_angstrom": {"symbols": ["Ni", "Ni", "Ni", "Ni", "Ni", "Ni", "Ni", "Ni", "Ni", "Ni", "Ni", "Ni", "Ni", "Ni", "Ni", "Ni", "Ni", "Ni", "Ni", "Ni", "Ni", "Ni", "Ni", "Ni", "Ni", "Ni", "Ni", "Ni", "Ni", "Ni", "Ni", "Ni", "Ni", "Ni", "Ni", "Ni", "Ni", "Ni", "Ni", "Ni", "Ni", "Ni", "Ni", "Ni", "Ni", "Ni", "Ni", "Ni", "Ni", "Ni", "Ni", "Ni", "Ni", "Ni", "Ni", "Ni", "Ni", "Ni", "Ni", "Ni", "Ni", "Ni", "Ni", "Ni", "Ni", "Ni", "Ni", "Ni", "Ni", "Ni", "Ni", "Ni", "Ni", "Ni", "Ni", "Ni", "Ni", "Ni", "Ni", "Ni", "Ni", "Ni", "Ni", "Ni", "Ni", "Ni", "Ni", "Ni", "Ni", "Ni", "Ni", "Ni", "Ni", "Ni", "Ni", "Ni", "Ni", "Ni", "Ni", "Ni"], "cell": [[7.378801, -2.4596, 0.0], [2.4596, 7.378801, 0.0], [0.0, 0.0, 17.910358]], "positions": [[7.438631, 2.476388, 14.48722], [2.403589, 2.469751, 14.48722], [2.464828, 4.874749, 14.48722], [4.92111, 2.47307, 14.270593], [7.377391, 0.07139, 14.48722], [8.626785, 3.713868, 16.164908], [3.702307, 3.686595, 16.164908], [6.139912, 1.259544, 16.164908], [1.215434, 1.232271, 16.164908], [8.61051, 1.24327, 16.226609], [7.38071, -2.446131, 0.010574], [7.368129, 0.004478, 0.010574], [7.371718, 2.485651, 0.010574], [2.470501, 2.460488, 0.010574], [2.474091, 4.941661, 0.010574], [1.215434, 1.232271, 1.766598], [8.61051, 1.24327, 1.704898], [8.626785, 3.713868, 1.766598], [3.702307, 3.686595, 1.766598], [6.139912, 1.259544, 1.766598], [2.403589, 2.469751, 3.444287], [2.464828, 4.874749, 3.444287], [7.38071, -2.446131, 3.660914], [7.377391, 0.07139, 3.444287], [7.438631, 2.476388, 3.444287], [2.744877, 5.714895, 12.399466], [7.097343, -0.768756, 12.399466], [6.598485, 2.756437, 12.399466], [8.61051, 1.24327, 12.616093], [3.243735, 2.189702, 12.399466], [6.907353, 1.003731, 10.721777], [1.471248, 1.999712, 10.721777], [8.370971, 2.946427, 10.721777], [2.934866, 3.942408, 10.721777], [7.38071, -2.446131, 10.660077], [8.61051, 1.24327, 8.965753], [3.184647, 2.222439, 8.965753], [2.71214, 5.655807, 8.965753], [7.13008, -0.709668, 8.965753], [6.657572, 2.7237, 8.965753], [2.934866, 3.942408, 7.209729], [4.92111, 2.47307, 7.27143], [6.907353, 1.003731, 7.209729], [1.471248, 1.999712, 7.209729], [8.370971, 2.946427, 7.209729], [7.097343, -0.768756, 5.532041], [6.598485, 2.756437, 5.532041], [8.61051, 1.24327, 5.315414], [3.243735, 2.189702, 5.532041], [2.744877, 5.714895, 5.532041], [2.51943, 0.016788, 14.48722], [7.322789, 4.929351, 14.48722], [4.924429, -0.044452, 14.48722], [7.38071, -2.446131, 14.270593], [4.917791, 4.990591, 14.48722], [3.707585, 1.254267, 16.164908], [6.161908, -1.232606, 16.164908], [3.680312, 6.178745, 16.164908], [6.134635, 3.691872, 16.164908], [3.69131, -1.216331, 16.226609], [4.92111, 2.47307, 0.010574], [4.908528, 4.923678, 0.010574], [2.452518, 0.026051, 0.010574], [7.389702, 4.920088, 0.010574], [4.933691, 0.022461, 0.010574], [6.134635, 3.691872, 1.766598], [3.69131, -1.216331, 1.704898], [3.707585, 1.254267, 1.766598], [6.161908, -1.232606, 1.766598], [3.680312, 6.178745, 1.766598], [7.322789, 4.929351, 3.444287], [4.924429, -0.044452, 3.444287], [4.92111, 2.47307, 3.660914], [4.917791, 4.990591, 3.444287], [2.51943, 0.016788, 3.444287], [5.204477, 0.795695, 12.399466], [4.637742, 4.150444, 12.399466], [1.679284, 0.296837, 12.399466], [3.69131, -1.216331, 12.616093], [8.162935, 4.649302, 12.399466], [4.447753, 5.922931, 10.721777], [6.390448, 4.459313, 10.721777], [3.451771, 0.486826, 10.721777], [5.394467, -0.976792, 10.721777], [4.92111, 2.47307, 10.660077], [3.69131, -1.216331, 8.965753], [8.103848, 4.68204, 8.965753], [5.17174, 0.736607, 8.965753], [4.670479, 4.209532, 8.965753], [1.738372, 0.264099, 8.965753], [5.394467, -0.976792, 7.209729], [7.38071, -2.446131, 7.27143], [4.447753, 5.922931, 7.209729], [6.390448, 4.459313, 7.209729], [3.451771, 0.486826, 7.209729], [4.637742, 4.150444, 5.532041], [1.679284, 0.296837, 5.532041], [3.69131, -1.216331, 5.315414], [8.162935, 4.649302, 5.532041], [5.204477, 0.795695, 5.532041]]}}, {"cell": "Σ5(100) twist boundary with one Ir", "site": "in place of one Ni, 0.0 Å from site 2, 12 neighbours at 2.55–2.57 Å and the next at 3.44, +0.7 µB", "energy_from_the_grain_eV": -0.269, "dft_version": "0.2.0", "k_mesh": [4, 4, 2], "energy_eV": -590622.7756191319, "stress_GPa": [[1.175, -0.0, -0.0], [-0.0, 1.175, 0.0], [-0.0, 0.0, -0.4189]], "total_site_moment_bohr_magnetons": 81.72, "start_made_by": "relaxation in the learned potential PET-OMat", "start_angstrom": {"symbols": ["Ni", "Ni", "Ni", "Ir", "Ni", "Ni", "Ni", "Ni", "Ni", "Ni", "Ni", "Ni", "Ni", "Ni", "Ni", "Ni", "Ni", "Ni", "Ni", "Ni", "Ni", "Ni", "Ni", "Ni", "Ni", "Ni", "Ni", "Ni", "Ni", "Ni", "Ni", "Ni", "Ni", "Ni", "Ni", "Ni", "Ni", "Ni", "Ni", "Ni", "Ni", "Ni", "Ni", "Ni", "Ni", "Ni", "Ni", "Ni", "Ni", "Ni", "Ni", "Ni", "Ni", "Ni", "Ni", "Ni", "Ni", "Ni", "Ni", "Ni", "Ni", "Ni", "Ni", "Ni", "Ni", "Ni", "Ni", "Ni", "Ni", "Ni", "Ni", "Ni", "Ni", "Ni", "Ni", "Ni", "Ni", "Ni", "Ni", "Ni", "Ni", "Ni", "Ni", "Ni", "Ni", "Ni", "Ni", "Ni", "Ni", "Ni", "Ni", "Ni", "Ni", "Ni", "Ni", "Ni", "Ni", "Ni", "Ni", "Ni"], "cell": [[7.378801, -2.4596, 0.0], [2.4596, 7.378801, 0.0], [0.0, 0.0, 17.910358]], "positions": [[7.464655, 2.468278, 14.496129], [2.378999, 2.484798, 14.496129], [2.47797, 4.888258, 14.490604], [4.921827, 2.476538, 14.276928], [7.365683, 0.064819, 14.490604], [8.634071, 3.716174, 16.177866], [3.697471, 3.701041, 16.187871], [6.146183, 1.252035, 16.187871], [1.209581, 1.236902, 16.177866], [8.611227, 1.246738, 16.24079], [7.381427, -2.442662, 0.024918], [7.369782, 0.004379, 0.027423], [7.375047, 2.488459, 0.026113], [2.468607, 2.464617, 0.026113], [2.473872, 4.948697, 0.027423], [1.217833, 1.233276, 1.780709], [8.611227, 1.246738, 1.716013], [8.62582, 3.719801, 1.780709], [3.702138, 3.689816, 1.778048], [6.141515, 1.263261, 1.778048], [2.405187, 2.472114, 3.452578], [2.463953, 4.876716, 3.453106], [7.381427, -2.442662, 3.669667], [7.3797, 0.076361, 3.453106], [7.438466, 2.480962, 3.452578], [2.744236, 5.719658, 12.395185], [7.099418, -0.766581, 12.395185], [6.613746, 2.759465, 12.38658], [8.611227, 1.246738, 12.614071], [3.229908, 2.193611, 12.38658], [6.908954, 1.005361, 10.714502], [1.466096, 2.002015, 10.712949], [8.377557, 2.951061, 10.712949], [2.934698, 3.947715, 10.714502], [7.381427, -2.442662, 10.653888], [8.611227, 1.246738, 8.963987], [3.184857, 2.22657, 8.964464], [2.71645, 5.660317, 8.959992], [7.127203, -0.70724, 8.959992], [6.658796, 2.726506, 8.964464], [2.936305, 3.94581, 7.21104], [4.921827, 2.476538, 7.273942], [6.907347, 1.007267, 7.21104], [1.471438, 2.005093, 7.209849], [8.372215, 2.947983, 7.209849], [7.095931, -0.765434, 5.536074], [6.598373, 2.759202, 5.536907], [8.611227, 1.246738, 5.320484], [3.245282, 2.193875, 5.536907], [2.747723, 5.718511, 5.536074], [2.510108, 0.032681, 14.490604], [7.333546, 4.920395, 14.490604], [4.913568, -0.06629, 14.496129], [7.381427, -2.442662, 14.273532], [4.930087, 5.019367, 14.496129], [3.697325, 1.252183, 16.187871], [6.161462, -1.235707, 16.177866], [3.682192, 6.188784, 16.177866], [6.14633, 3.700894, 16.187871], [3.692027, -1.212862, 16.24079], [4.921827, 2.476538, 0.032184], [4.909906, 4.929758, 0.026113], [2.449667, 0.028584, 0.027423], [7.393987, 4.924493, 0.027423], [4.933747, 0.023318, 0.026113], [6.135105, 3.696227, 1.778048], [3.692027, -1.212862, 1.716013], [3.70855, 1.25685, 1.778048], [6.165088, -1.227456, 1.780709], [3.678565, 6.180532, 1.780709], [7.322004, 4.934413, 3.453106], [4.926252, -0.040101, 3.452578], [4.921827, 2.476538, 3.668653], [4.917403, 4.993178, 3.452578], [2.521649, 0.018664, 3.453106], [5.204754, 0.78462, 12.38658], [4.6389, 4.168457, 12.38658], [1.678706, 0.298948, 12.395185], [3.692027, -1.212862, 12.614071], [8.164946, 4.654129, 12.395185], [4.447305, 5.932269, 10.712949], [6.393004, 4.463666, 10.714502], [3.450649, 0.489411, 10.714502], [5.39635, -0.979192, 10.712949], [4.921827, 2.476538, 10.651152], [3.692027, -1.212862, 8.963987], [8.105606, 4.681916, 8.959992], [5.171795, 0.739569, 8.964464], [4.671859, 4.213507, 8.964464], [1.738049, 0.271161, 8.959992], [5.393272, -0.97385, 7.209849], [7.381427, -2.442662, 7.270241], [4.450383, 5.926927, 7.209849], [6.391098, 4.462059, 7.21104], [3.452555, 0.491018, 7.21104], [4.639163, 4.153083, 5.536907], [1.679853, 0.302435, 5.536074], [3.692027, -1.212862, 5.320484], [8.163799, 4.650641, 5.536074], [5.20449, 0.799993, 5.536907]]}, "relaxed_by_dft_angstrom": {"symbols": ["Ni", "Ni", "Ni", "Ir", "Ni", "Ni", "Ni", "Ni", "Ni", "Ni", "Ni", "Ni", "Ni", "Ni", "Ni", "Ni", "Ni", "Ni", "Ni", "Ni", "Ni", "Ni", "Ni", "Ni", "Ni", "Ni", "Ni", "Ni", "Ni", "Ni", "Ni", "Ni", "Ni", "Ni", "Ni", "Ni", "Ni", "Ni", "Ni", "Ni", "Ni", "Ni", "Ni", "Ni", "Ni", "Ni", "Ni", "Ni", "Ni", "Ni", "Ni", "Ni", "Ni", "Ni", "Ni", "Ni", "Ni", "Ni", "Ni", "Ni", "Ni", "Ni", "Ni", "Ni", "Ni", "Ni", "Ni", "Ni", "Ni", "Ni", "Ni", "Ni", "Ni", "Ni", "Ni", "Ni", "Ni", "Ni", "Ni", "Ni", "Ni", "Ni", "Ni", "Ni", "Ni", "Ni", "Ni", "Ni", "Ni", "Ni", "Ni", "Ni", "Ni", "Ni", "Ni", "Ni", "Ni", "Ni", "Ni", "Ni"], "cell": [[7.378801, -2.4596, 0.0], [2.4596, 7.378801, 0.0], [0.0, 0.0, 17.910358]], "positions": [[7.469001, 2.472969, 14.491072], [2.374653, 2.480108, 14.491072], [2.476875, 4.888884, 14.492954], [4.921827, 2.476538, 14.293702], [7.366779, 0.064193, 14.492954], [8.633331, 3.717874, 16.179327], [3.695487, 3.704005, 16.187958], [6.148167, 1.249072, 16.187958], [1.210323, 1.235202, 16.179327], [8.611227, 1.246738, 16.239904], [7.381427, -2.442662, 0.026173], [7.370016, 0.004686, 0.02852], [7.374305, 2.488846, 0.025733], [2.469349, 2.464231, 0.025733], [2.473637, 4.948391, 0.02852], [1.218725, 1.233069, 1.780529], [8.611227, 1.246738, 1.714875], [8.624928, 3.720008, 1.780529], [3.702182, 3.689442, 1.778049], [6.141472, 1.263634, 1.778049], [2.404111, 2.472593, 3.453237], [2.464612, 4.876871, 3.452842], [7.381427, -2.442662, 3.668555], [7.379042, 0.076206, 3.452842], [7.439542, 2.480483, 3.453237], [2.745318, 5.717854, 12.398102], [7.098336, -0.764778, 12.398102], [6.613228, 2.758475, 12.378905], [8.611227, 1.246738, 12.616307], [3.230425, 2.194601, 12.378905], [6.910808, 1.003601, 10.71371], [1.464251, 2.000937, 10.71353], [8.379403, 2.952139, 10.71353], [2.932845, 3.949476, 10.71371], [7.381427, -2.442662, 10.656639], [8.611227, 1.246738, 8.96361], [3.183785, 2.226312, 8.965258], [2.714786, 5.660163, 8.959995], [7.128868, -0.707087, 8.959995], [6.659869, 2.726764, 8.965258], [2.935756, 3.945729, 7.211033], [4.921827, 2.476538, 7.275418], [6.907898, 1.007347, 7.211033], [1.471546, 2.004269, 7.209911], [8.372107, 2.948808, 7.209911], [7.096315, -0.765359, 5.535475], [6.598103, 2.759645, 5.53717], [8.611227, 1.246738, 5.320957], [3.245551, 2.193431, 5.53717], [2.747338, 5.718436, 5.535475], [2.509481, 0.031587, 14.492954], [7.334172, 4.92149, 14.492954], [4.918257, -0.070635, 14.491072], [7.381427, -2.442662, 14.272385], [4.925396, 5.023712, 14.491072], [3.694361, 1.250198, 16.187958], [6.163163, -1.234966, 16.179327], [3.680491, 6.188042, 16.179327], [6.149293, 3.702878, 16.187958], [3.692027, -1.212862, 16.239904], [4.921827, 2.476538, 0.031477], [4.909519, 4.929016, 0.025733], [2.449974, 0.028349, 0.02852], [7.393679, 4.924728, 0.02852], [4.934134, 0.02406, 0.025733], [6.134731, 3.696183, 1.778049], [3.692027, -1.212862, 1.714875], [3.708923, 1.256893, 1.778049], [6.165296, -1.226563, 1.780529], [3.678357, 6.17964, 1.780529], [7.322159, 4.933754, 3.452842], [4.925772, -0.041177, 3.453237], [4.921827, 2.476538, 3.668332], [4.917882, 4.994254, 3.453237], [2.521495, 0.019323, 3.452842], [5.203764, 0.785137, 12.378905], [4.63989, 4.16794, 12.378905], [1.680511, 0.300029, 12.398102], [3.692027, -1.212862, 12.616307], [8.163143, 4.653047, 12.398102], [4.446226, 5.934114, 10.71353], [6.394764, 4.46552, 10.71371], [3.448889, 0.487557, 10.71371], [5.397428, -0.981037, 10.71353], [4.921827, 2.476538, 10.649927], [3.692027, -1.212862, 8.96361], [8.105452, 4.683579, 8.959995], [5.172053, 0.738496, 8.965258], [4.671601, 4.21458, 8.965258], [1.738202, 0.269497, 8.959995], [5.394096, -0.973742, 7.209911], [7.381427, -2.442662, 7.270591], [4.449557, 5.926819, 7.209911], [6.391018, 4.462609, 7.211033], [3.452636, 0.490467, 7.211033], [4.63872, 4.152814, 5.53717], [1.679929, 0.30205, 5.535475], [3.692027, -1.212862, 5.320957], [8.163724, 4.651027, 5.535475], [5.204934, 0.800263, 5.53717]]}}, {"cell": "Σ5(100) twist boundary with one Ir", "site": "in place of one Ni, 0.1 Å from site 3, with like sites only 2.43 Å apart, 12 neighbours at 2.45–2.56 Å and the next at 3.44, +0.7 µB", "energy_from_the_grain_eV": -0.119, "dft_version": "0.2.0", "k_mesh": [4, 4, 2], "energy_eV": -590622.6220805454, "stress_GPa": [[0.8732, -0.0097, 0.1532], [-0.0097, 0.9216, 0.1377], [0.1532, 0.1377, -0.6225]], "total_site_moment_bohr_magnetons": 81.69, "start_made_by": "relaxation in the learned potential PET-OMat", "start_angstrom": {"symbols": ["Ni", "Ni", "Ni", "Ni", "Ni", "Ni", "Ni", "Ni", "Ni", "Ni", "Ni", "Ni", "Ni", "Ni", "Ni", "Ni", "Ni", "Ni", "Ni", "Ni", "Ni", "Ni", "Ni", "Ni", "Ni", "Ni", "Ni", "Ni", "Ni", "Ni", "Ni", "Ni", "Ni", "Ni", "Ni", "Ni", "Ni", "Ni", "Ni", "Ni", "Ni", "Ni", "Ni", "Ni", "Ni", "Ni", "Ni", "Ni", "Ni", "Ni", "Ni", "Ni", "Ni", "Ni", "Ni", "Ni", "Ni", "Ni", "Ni", "Ni", "Ni", "Ni", "Ni", "Ni", "Ni", "Ni", "Ni", "Ni", "Ni", "Ni", "Ni", "Ni", "Ni", "Ni", "Ni", "Ni", "Ni", "Ni", "Ni", "Ni", "Ni", "Ni", "Ir", "Ni", "Ni", "Ni", "Ni", "Ni", "Ni", "Ni", "Ni", "Ni", "Ni", "Ni", "Ni", "Ni", "Ni", "Ni", "Ni", "Ni"], "cell": [[7.378801, -2.4596, 0.0], [2.4596, 7.378801, 0.0], [0.0, 0.0, 17.910358]], "positions": [[7.412799, 2.448299, 14.510828], [2.366297, 2.441976, 14.50239], [2.438848, 4.858376, 14.498774], [4.908573, 2.478268, 14.293664], [7.34228, 0.055408, 14.501362], [8.601511, 3.693375, 16.178633], [3.676694, 3.66974, 16.173948], [6.113331, 1.242992, 16.181245], [1.185414, 1.213809, 16.183423], [8.586441, 1.221863, 16.239262], [7.354299, -2.463871, 0.020969], [7.342972, -0.013268, 0.020234], [7.349465, 2.468726, 0.020217], [2.448231, 2.443819, 0.019319], [2.449827, 4.922315, 0.020663], [1.193821, 1.217763, 1.76964], [8.590658, 1.224107, 1.709539], [8.605466, 3.699885, 1.77287], [3.67942, 3.669886, 1.774868], [6.116291, 1.244573, 1.768197], [2.381472, 2.447664, 3.455384], [2.442946, 4.863962, 3.443615], [7.369488, -2.448158, 3.659192], [7.353885, 0.062392, 3.443874], [7.418627, 2.456171, 3.434015], [2.763512, 5.724522, 12.42266], [7.130408, -0.750837, 12.400118], [6.632324, 2.811826, 12.416344], [8.605574, 1.265429, 12.62879], [3.264427, 2.277622, 12.436365], [6.93581, 1.043582, 10.724815], [1.474505, 2.032367, 10.724785], [8.395478, 2.974455, 10.725742], [2.945835, 3.971627, 10.723399], [7.409242, -2.438975, 10.661086], [8.632123, 1.270159, 8.960772], [3.208151, 2.255864, 8.953424], [2.731886, 5.672664, 8.957081], [7.159665, -0.689146, 8.958565], [6.687089, 2.750136, 8.95901], [2.953623, 3.966905, 7.197507], [4.948276, 2.49272, 7.262923], [6.936338, 1.027267, 7.197637], [1.495197, 2.021158, 7.206253], [8.39508, 2.967587, 7.197542], [7.123746, -0.753653, 5.537188], [6.619857, 2.778026, 5.521534], [8.624371, 1.256566, 5.309896], [3.266647, 2.215497, 5.531752], [2.772252, 5.735178, 5.513745], [2.486945, -0.010202, 14.524092], [7.300371, 4.899358, 14.488563], [4.891331, -0.059351, 14.510114], [7.355485, -2.457726, 14.29703], [4.891676, 4.97993, 14.503586], [3.681749, 1.239549, 16.177668], [6.133643, -1.252067, 16.176235], [3.652342, 6.158255, 16.183407], [6.111719, 3.676127, 16.17895], [3.669361, -1.239236, 16.240692], [4.896229, 2.457262, 0.019472], [4.88422, 4.90519, 0.0202], [2.430524, 0.009371, 0.019026], [7.367554, 4.902724, 0.020728], [4.90934, 0.005349, 0.019232], [6.11237, 3.677371, 1.770253], [3.671575, -1.234258, 1.708984], [3.685778, 1.239931, 1.772566], [6.139068, -1.247653, 1.774821], [3.657801, 6.16331, 1.767483], [7.29994, 4.908856, 3.452498], [4.901799, -0.055516, 3.446142], [4.909704, 2.468766, 3.660076], [4.894304, 4.980457, 3.443485], [2.498424, -0.004437, 3.435466], [5.276341, 0.835051, 12.455756], [4.674404, 4.184136, 12.39837], [1.673637, 0.324127, 12.44238], [3.708083, -1.215532, 12.637839], [8.196927, 4.68077, 12.406635], [4.453724, 5.917309, 10.721432], [6.430354, 4.486074, 10.716229], [3.484115, 0.511093, 10.760544], [5.457443, -0.963923, 10.720431], [4.9622, 2.523037, 10.666764], [3.722271, -1.206781, 8.948719], [8.137048, 4.700071, 8.957179], [5.214818, 0.763521, 8.949194], [4.69367, 4.229611, 8.956453], [1.752448, 0.279121, 8.949307], [5.420753, -0.957116, 7.202148], [7.402864, -2.431413, 7.258318], [4.469614, 5.940824, 7.200817], [6.417564, 4.476395, 7.200654], [3.477428, 0.505355, 7.191979], [4.663686, 4.165716, 5.537268], [1.701592, 0.324692, 5.524839], [3.700683, -1.204444, 5.31286], [8.181588, 4.673672, 5.526719], [5.231698, 0.810488, 5.519098]]}, "relaxed_by_dft_angstrom": {"symbols": ["Ni", "Ni", "Ni", "Ni", "Ni", "Ni", "Ni", "Ni", "Ni", "Ni", "Ni", "Ni", "Ni", "Ni", "Ni", "Ni", "Ni", "Ni", "Ni", "Ni", "Ni", "Ni", "Ni", "Ni", "Ni", "Ni", "Ni", "Ni", "Ni", "Ni", "Ni", "Ni", "Ni", "Ni", "Ni", "Ni", "Ni", "Ni", "Ni", "Ni", "Ni", "Ni", "Ni", "Ni", "Ni", "Ni", "Ni", "Ni", "Ni", "Ni", "Ni", "Ni", "Ni", "Ni", "Ni", "Ni", "Ni", "Ni", "Ni", "Ni", "Ni", "Ni", "Ni", "Ni", "Ni", "Ni", "Ni", "Ni", "Ni", "Ni", "Ni", "Ni", "Ni", "Ni", "Ni", "Ni", "Ni", "Ni", "Ni", "Ni", "Ni", "Ni", "Ir", "Ni", "Ni", "Ni", "Ni", "Ni", "Ni", "Ni", "Ni", "Ni", "Ni", "Ni", "Ni", "Ni", "Ni", "Ni", "Ni", "Ni"], "cell": [[7.378801, -2.4596, 0.0], [2.4596, 7.378801, 0.0], [0.0, 0.0, 17.910358]], "positions": [[7.409721, 2.444129, 14.51119], [2.360127, 2.432802, 14.499253], [2.437031, 4.851527, 14.49578], [4.906424, 2.474038, 14.295125], [7.335472, 0.055618, 14.500946], [8.599613, 3.689597, 16.178218], [3.673557, 3.665538, 16.172952], [6.110605, 1.241275, 16.18393], [1.180379, 1.210002, 16.183173], [8.584177, 1.217188, 16.239007], [7.350585, -2.467526, 0.021037], [7.339921, -0.016364, 0.020774], [7.346927, 2.467035, 0.020272], [2.445071, 2.441955, 0.019666], [2.447211, 4.919122, 0.019974], [1.190309, 1.214385, 1.769733], [8.587653, 1.219949, 1.709425], [8.601907, 3.696388, 1.772849], [3.676097, 3.667261, 1.775928], [6.112901, 1.242007, 1.767282], [2.376888, 2.442977, 3.457992], [2.438805, 4.860584, 3.444486], [7.367557, -2.451612, 3.657469], [7.349407, 0.058854, 3.4425], [7.415076, 2.450153, 3.433086], [2.766955, 5.730501, 12.423798], [7.134294, -0.749102, 12.397266], [6.635172, 2.815773, 12.415943], [8.611257, 1.265738, 12.62547], [3.272923, 2.288035, 12.439761], [6.938393, 1.046303, 10.726225], [1.472961, 2.036629, 10.722539], [8.396766, 2.977861, 10.725709], [2.947949, 3.975434, 10.721042], [7.414185, -2.436829, 10.661455], [8.636075, 1.273165, 8.960696], [3.209053, 2.260075, 8.949724], [2.733976, 5.677847, 8.956353], [7.162039, -0.68568, 8.958213], [6.689643, 2.751606, 8.958635], [2.956629, 3.97197, 7.195811], [4.951197, 2.49551, 7.263629], [6.940393, 1.030469, 7.194264], [1.498367, 2.024239, 7.207251], [8.39732, 2.970209, 7.19854], [7.127067, -0.750772, 5.538455], [6.62344, 2.784731, 5.520945], [8.626543, 1.258192, 5.310767], [3.271574, 2.220294, 5.531019], [2.777773, 5.737737, 5.511058], [2.484338, -0.016195, 14.530173], [7.299077, 4.895644, 14.488833], [4.886951, -0.058628, 14.516011], [7.353569, -2.460032, 14.298836], [4.889166, 4.973278, 14.506706], [3.676646, 1.236567, 16.180872], [6.130918, -1.254945, 16.175965], [3.650103, 6.154516, 16.184374], [6.109422, 3.672721, 16.178889], [3.666705, -1.244655, 16.242256], [4.892617, 2.454124, 0.020037], [4.881396, 4.901034, 0.021205], [2.42717, 0.00745, 0.019485], [7.365745, 4.900135, 0.021214], [4.906541, 0.001919, 0.019737], [6.109626, 3.674186, 1.771092], [3.6687, -1.238539, 1.708483], [3.682155, 1.237345, 1.772321], [6.135477, -1.250918, 1.775607], [3.654341, 6.16082, 1.766198], [7.295293, 4.903476, 3.456276], [4.897102, -0.058331, 3.446089], [4.907974, 2.466225, 3.659191], [4.889426, 4.977445, 3.442526], [2.49498, -0.009192, 3.433665], [5.283759, 0.836448, 12.465146], [4.67958, 4.191443, 12.393903], [1.677592, 0.333642, 12.45139], [3.711745, -1.209787, 12.646046], [8.198596, 4.685301, 12.405716], [4.450967, 5.918164, 10.720528], [6.431481, 4.491753, 10.716976], [3.489993, 0.514474, 10.763], [5.465254, -0.964786, 10.718007], [4.96992, 2.528954, 10.664908], [3.72529, -1.205255, 8.943871], [8.138014, 4.703155, 8.957264], [5.219534, 0.766759, 8.943285], [4.69528, 4.232314, 8.957533], [1.7536, 0.28211, 8.943049], [5.422874, -0.953468, 7.203277], [7.405099, -2.429514, 7.256111], [4.472528, 5.944312, 7.201082], [6.419656, 4.478077, 7.199517], [3.479642, 0.508472, 7.186497], [4.666991, 4.168529, 5.538794], [1.704146, 0.33125, 5.523108], [3.702534, -1.203156, 5.312574], [8.187157, 4.677856, 5.527438], [5.236641, 0.812517, 5.516082]]}}, {"cell": "Σ5(100) twist boundary with one Ir", "site": "in place of one Ni, 0.1 Å from site 1, with like sites only 2.27 Å apart, 11 neighbours at 2.34–2.89 Å and the next at 3.32, +0.7 µB", "energy_from_the_grain_eV": -0.066, "dft_version": "0.2.0", "k_mesh": [4, 4, 2], "energy_eV": -590622.5700300295, "stress_GPa": [[1.0666, 0.0599, -0.3359], [0.0599, 0.9574, -0.1688], [-0.3359, -0.1688, -0.5569]], "total_site_moment_bohr_magnetons": 81.75, "start_made_by": "relaxation in the learned potential PET-OMat", "start_angstrom": {"symbols": ["Ni", "Ni", "Ni", "Ni", "Ni", "Ni", "Ni", "Ni", "Ni", "Ni", "Ni", "Ni", "Ni", "Ni", "Ni", "Ni", "Ni", "Ni", "Ni", "Ni", "Ni", "Ni", "Ni", "Ni", "Ni", "Ni", "Ir", "Ni", "Ni", "Ni", "Ni", "Ni", "Ni", "Ni", "Ni", "Ni", "Ni", "Ni", "Ni", "Ni", "Ni", "Ni", "Ni", "Ni", "Ni", "Ni", "Ni", "Ni", "Ni", "Ni", "Ni", "Ni", "Ni", "Ni", "Ni", "Ni", "Ni", "Ni", "Ni", "Ni", "Ni", "Ni", "Ni", "Ni", "Ni", "Ni", "Ni", "Ni", "Ni", "Ni", "Ni", "Ni", "Ni", "Ni", "Ni", "Ni", "Ni", "Ni", "Ni", "Ni", "Ni", "Ni", "Ni", "Ni", "Ni", "Ni", "Ni", "Ni", "Ni", "Ni", "Ni", "Ni", "Ni", "Ni", "Ni", "Ni", "Ni", "Ni", "Ni", "Ni"], "cell": [[7.378801, -2.4596, 0.0], [2.4596, 7.378801, 0.0], [0.0, 0.0, 17.910358]], "positions": [[7.49565, 2.529294, 14.473383], [2.482105, 2.507269, 14.531256], [2.534708, 4.8898, 14.492463], [4.95132, 2.482192, 14.28306], [7.483713, 0.101167, 14.586388], [8.694476, 3.737783, 16.18245], [3.773822, 3.713564, 16.188415], [6.204082, 1.298459, 16.181449], [1.302011, 1.243774, 16.194268], [8.688753, 1.29248, 16.25736], [7.452932, -2.42498, 0.024861], [7.436387, 0.034816, 0.019784], [7.434436, 2.515286, 0.024528], [2.537708, 2.484767, 0.024641], [2.547544, 4.975173, 0.030247], [1.27913, 1.254015, 1.773399], [8.670023, 1.275929, 1.711679], [8.688344, 3.735907, 1.776172], [3.767302, 3.711847, 1.768348], [6.203807, 1.283919, 1.781976], [2.461333, 2.506612, 3.427905], [2.532883, 4.890156, 3.452895], [7.411366, -2.436371, 3.660097], [7.446303, 0.084331, 3.441319], [7.496328, 2.51037, 3.471924], [2.695099, 5.694207, 12.382967], [6.991026, -0.770564, 12.480482], [6.522251, 2.70977, 12.401224], [8.57687, 1.2589, 12.630235], [3.160887, 2.192352, 12.399016], [6.824563, 0.998086, 10.704043], [1.39315, 1.986867, 10.732788], [8.306229, 2.915022, 10.702531], [2.875753, 3.928159, 10.712011], [7.313629, -2.474047, 10.659558], [8.542627, 1.220685, 8.95816], [3.111546, 2.209771, 8.954978], [2.652152, 5.637056, 8.955596], [7.063055, -0.727465, 8.955423], [6.587645, 2.710178, 8.950566], [2.874103, 3.921903, 7.20455], [4.85822, 2.465344, 7.263767], [6.847624, 0.9851, 7.203763], [1.404843, 1.980882, 7.198029], [8.308892, 2.927374, 7.214447], [7.022723, -0.776729, 5.504886], [6.546246, 2.732293, 5.531373], [8.582254, 1.231478, 5.318817], [3.185698, 2.162669, 5.533229], [2.672647, 5.70776, 5.548961], [2.611235, 0.051973, 14.468236], [7.390581, 4.971471, 14.521526], [5.035432, -0.029513, 14.473237], [7.439198, -2.459091, 14.31165], [4.987374, 5.002323, 14.496288], [3.782209, 1.272953, 16.176495], [6.229265, -1.209084, 16.202456], [3.75617, 6.197735, 16.171837], [6.200239, 3.720445, 16.176104], [3.759654, -1.179924, 16.230442], [4.988984, 2.499489, 0.024716], [4.980117, 4.953216, 0.023755], [2.521746, 0.046026, 0.025034], [7.451719, 4.946166, 0.022639], [4.998815, 0.051517, 0.02349], [6.196876, 3.712977, 1.777366], [3.752737, -1.184565, 1.717522], [3.770489, 1.275117, 1.776662], [6.226381, -1.208314, 1.765129], [3.746781, 6.205717, 1.786791], [7.380994, 4.96306, 3.430108], [4.997122, -0.031605, 3.456063], [4.951395, 2.480665, 3.661845], [4.984988, 5.00552, 3.445157], [2.580068, 0.054915, 3.474419], [5.063362, 0.81268, 12.359498], [4.573199, 4.137445, 12.424087], [1.659523, 0.249691, 12.402025], [3.669711, -1.249864, 12.616833], [8.090448, 4.553826, 12.408625], [4.395798, 5.895706, 10.715073], [6.324092, 4.423832, 10.720008], [3.370672, 0.477395, 10.694513], [5.304099, -1.004768, 10.705769], [4.842535, 2.471823, 10.644997], [3.620295, -1.24032, 8.953156], [8.037695, 4.661719, 8.958001], [5.101904, 0.723116, 8.954621], [4.60751, 4.194833, 8.953462], [1.665121, 0.246793, 8.959276], [5.334467, -0.993263, 7.208337], [7.315271, -2.454722, 7.265813], [4.383531, 5.905049, 7.199352], [6.326341, 4.445486, 7.194974], [3.385281, 0.468525, 7.215369], [4.565028, 4.140791, 5.505956], [1.623366, 0.273477, 5.530586], [3.66356, -1.225425, 5.320114], [8.106476, 4.624526, 5.534521], [5.132621, 0.78966, 5.552176]]}, "relaxed_by_dft_angstrom": {"symbols": ["Ni", "Ni", "Ni", "Ni", "Ni", "Ni", "Ni", "Ni", "Ni", "Ni", "Ni", "Ni", "Ni", "Ni", "Ni", "Ni", "Ni", "Ni", "Ni", "Ni", "Ni", "Ni", "Ni", "Ni", "Ni", "Ni", "Ir", "Ni", "Ni", "Ni", "Ni", "Ni", "Ni", "Ni", "Ni", "Ni", "Ni", "Ni", "Ni", "Ni", "Ni", "Ni", "Ni", "Ni", "Ni", "Ni", "Ni", "Ni", "Ni", "Ni", "Ni", "Ni", "Ni", "Ni", "Ni", "Ni", "Ni", "Ni", "Ni", "Ni", "Ni", "Ni", "Ni", "Ni", "Ni", "Ni", "Ni", "Ni", "Ni", "Ni", "Ni", "Ni", "Ni", "Ni", "Ni", "Ni", "Ni", "Ni", "Ni", "Ni", "Ni", "Ni", "Ni", "Ni", "Ni", "Ni", "Ni", "Ni", "Ni", "Ni", "Ni", "Ni", "Ni", "Ni", "Ni", "Ni", "Ni", "Ni", "Ni", "Ni"], "cell": [[7.378801, -2.4596, 0.0], [2.4596, 7.378801, 0.0], [0.0, 0.0, 17.910358]], "positions": [[7.506129, 2.532128, 14.465089], [2.48545, 2.515111, 14.533244], [2.548038, 4.898803, 14.494428], [4.95888, 2.489495, 14.281968], [7.488237, 0.098956, 14.59142], [8.69983, 3.738636, 16.183299], [3.780355, 3.716582, 16.188714], [6.209019, 1.304084, 16.181756], [1.307928, 1.248936, 16.198276], [8.693766, 1.296788, 16.256577], [7.458762, -2.421824, 0.025045], [7.441305, 0.039155, 0.021495], [7.438765, 2.515733, 0.024934], [2.543241, 2.486876, 0.024891], [2.551476, 4.977588, 0.030532], [1.284704, 1.256148, 1.772977], [8.677716, 1.28123, 1.71335], [8.693908, 3.738051, 1.777552], [3.774101, 3.71285, 1.766237], [6.209756, 1.286464, 1.783083], [2.468086, 2.510904, 3.426185], [2.545718, 4.890802, 3.454581], [7.41762, -2.435208, 3.658217], [7.455187, 0.086978, 3.441813], [7.50447, 2.517266, 3.477722], [2.687224, 5.691292, 12.379728], [6.987012, -0.768185, 12.478335], [6.516029, 2.709855, 12.401392], [8.582917, 1.261874, 12.632017], [3.157188, 2.180576, 12.402046], [6.819087, 0.997621, 10.701292], [1.391814, 1.984411, 10.738041], [8.30096, 2.911399, 10.697556], [2.87158, 3.923741, 10.712234], [7.30422, -2.48052, 10.656539], [8.535103, 1.214236, 8.959672], [3.107664, 2.206352, 8.953465], [2.64733, 5.631342, 8.953064], [7.05971, -0.73164, 8.955344], [6.581224, 2.707335, 8.949337], [2.866639, 3.917528, 7.203988], [4.850935, 2.46292, 7.263533], [6.841195, 0.980835, 7.203787], [1.399514, 1.976444, 7.196688], [8.302614, 2.923504, 7.21812], [7.012092, -0.780056, 5.499393], [6.537329, 2.726657, 5.532053], [8.57651, 1.229454, 5.32087], [3.17681, 2.156504, 5.534593], [2.662499, 5.706752, 5.552256], [2.615459, 0.062476, 14.46453], [7.401172, 4.980155, 14.521088], [5.039448, -0.021738, 14.479193], [7.444339, -2.458307, 14.320527], [4.998042, 5.008986, 14.495987], [3.785825, 1.278945, 16.174741], [6.235047, -1.20484, 16.205438], [3.761513, 6.200864, 16.172038], [6.208613, 3.725037, 16.172742], [3.765096, -1.173466, 16.231808], [4.995521, 2.504231, 0.023893], [4.984713, 4.956281, 0.023534], [2.525999, 0.04709, 0.025993], [7.456711, 4.946769, 0.021485], [5.002788, 0.055887, 0.022989], [6.203672, 3.715615, 1.776605], [3.759541, -1.179335, 1.716549], [3.776048, 1.278058, 1.777976], [6.232512, -1.206529, 1.762898], [3.752232, 6.206347, 1.787673], [7.388703, 4.970028, 3.426776], [5.007976, -0.0297, 3.455151], [4.957225, 2.482893, 3.659717], [4.996026, 5.007219, 3.444984], [2.587839, 0.059662, 3.478714], [5.056382, 0.811959, 12.360545], [4.561412, 4.13711, 12.429032], [1.656989, 0.233692, 12.397806], [3.663649, -1.250936, 12.61675], [8.081476, 4.540782, 12.404621], [4.38867, 5.8908, 10.710673], [6.317713, 4.420614, 10.719282], [3.364882, 0.473353, 10.692224], [5.293242, -1.007769, 10.707963], [4.835963, 2.466947, 10.646459], [3.610937, -1.242718, 8.950232], [8.031064, 4.661881, 8.958306], [5.097799, 0.71718, 8.956026], [4.603286, 4.190164, 8.953455], [1.65802, 0.245424, 8.958973], [5.32762, -0.996361, 7.206747], [7.305487, -2.45587, 7.265663], [4.375197, 5.901496, 7.199267], [6.320429, 4.441871, 7.193985], [3.380685, 0.464534, 7.217409], [4.553227, 4.139315, 5.500718], [1.616084, 0.267494, 5.530556], [3.658195, -1.228447, 5.321736], [8.097229, 4.615968, 5.534236], [5.123331, 0.787939, 5.553359]]}}], "run_times": ["r²SCAN equation of state in the DFT code (1 atoms): 30 s on 16 vCPUs (AMD EPYC).", "vibrations with the learned potential PET-OMat (108 atoms): 71 s on 16 vCPUs (AMD EPYC).", "search for sites, and vibrations, with the learned potential PET-OMat, 4 runs (88 to 108 atoms): 141 to 221 s each on 16 vCPUs (AMD EPYC, Intel Xeon).", "r²SCAN relaxation, 4 runs (100 to 108 atoms): 260 to 750 s each on 16 vCPUs (AMD EPYC).", "search for the boundary's structure with the learned potential PET-OMat, 3 runs (88 to 100 atoms): 43 to 80 s each on 16 vCPUs (AMD EPYC, Intel Xeon).", "r²SCAN relaxation, 10 runs (88 to 100 atoms): 182 to 3,505 s each on 60 vCPUs (AMD EPYC, Intel Xeon)."]}